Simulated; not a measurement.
{"material": "B in Mo at 600 K", "family": "solutes at the grain boundaries of liners, plugs and other chip metals", "design": {"metal": "Mo", "solute": "B", "kelvin": 600}, "subject": "A solute's segregation to high-angle grain boundaries of a metal", "method": "The DFT code: r²SCAN with PAW at 420 eV and Gaussian smearing of 0.2 eV, extrapolated to none, with spin where the host is Co, and a starting spin on solutes that may keep one. One solute lies in a crystal of 96 to 128 atoms, or at one of three high-angle boundaries in a periodic bicrystal of 80 to 112. The learned potential PET-OMat (or PET-MAD, for Ti, and for O and F in Co, Mo and W) picks up to four sites at each, and DFT relaxes them. The boundaries' widths, the harmonic vibrations and the thermal expansion come from such a potential. White and Coghlan's isotherm combines the sites. Each energy is corrected, from DFT's stress, for the strain that the cell would release if the grain could swell or the boundary widen. The boundary's stiffness is the potential's.", "check_against_measurements": {"summary": "No usable free energy of one solute was found measured in any of these metals, so the checks are on others. On fourteen pairs in Cu, Ni, Al, Pt and Nb, the change between two solutes was 0.28 eV off, against 0.46 for predicting no change, and on ten in Fe it was 0.55 against 0.35, mostly since P and S were 1.1 and 0.7 eV too strong, with nearly every large change in the right direction. The measured values were about 0.6 of ours, so the error grows with the strength. Four pairs in hcp metals were checked, which is too few for a verdict. Ca and Y in Mg (−0.37 and −0.25 eV) were near the −0.32 and −0.27 that we derived from single boundaries' profiles (Mouhib 2024, whose own value from the peak is about −0.16, and Robson 2016). Co and Cr in Zr were too strong by 1.2 and 0.5 eV, against tracer diffusion's −0.07 and 0 (Corvalán Moya 2007), and the cause is unchecked. In an as-grown Ru film, which needn't be at equilibrium, one impurity that segregates in our calculation wasn't enriched at the boundaries (Wang and co-workers). Nothing checks the deepest site or the added volume, and the clean boundaries' energies, which the reports print, failed a check against hot metals, by threefold in W and Mo.", "properties": {"free energy of segregation to the boundaries": {"bar": "unchecked", "least_change_taken_as_resolved": "0.7 eV"}}, "failed": {"a clean boundary's energy": "an error in a change of 0.60 in the logarithm, against a bar of 0.30 and 0.50 for predicting no change"}}, "limits": "Three ordered boundaries stand for a polycrystal's. The sites fill independently, so solutes neither attract nor repel one another, beyond their own images 5 to 10 Å away. Whether the solute would dissolve or precipitate isn't tested. A site is set aside if the boundary rebuilds around it and stays so without the solute. In the small cell one grain can slide about 1 Å towards a solute. Such sites are kept, and their number is rough. A solute with no preference comes out near −0.05 eV, since the sites that are counted can make several monolayers. The boundaries in Ti, hcp Co and Au include twins or other boundaries of low energy, since some that are more general rebuild in the potential. r²SCAN in the DFT code gives hcp Co a fault of −75 mJ/m², against a measured 27 (Korner 1983), and magnetises Pd, which is held nonmagnetic here. The causes are unchecked. A solute with spin starts from one state in each cell, and no lower one is sought. In test cells of non-magnetic metals, of which only Cu's had a grain boundary, other starts lowered none by more than 0.13 eV, except Co in Au (0.7 eV). At the twist boundaries of Ti and hcp Co, the k-mesh lacks some of the cell's symmetry along its long axis, which the DFT code may warn of. The effect wasn't measured.", "values": [{"property": "volume that one dissolved atom adds", "value": 9.772, "unit": "Å³"}, {"property": "free energy of segregation to the boundaries", "value": -3.195, "unit": "eV"}, {"property": "segregation energy at the deepest site that was calculated", "value": -3.91, "unit": "eV"}], "free_energy_of_segregation_eV_by_kelvin": {"400": -3.254, "500": -3.226, "600": -3.195, "700": -3.158, "800": -3.116, "900": -3.068}, "report": "Mo is bcc here, with a = 3.151 Å and a bulk modulus of 271 GPa.\nIn the grain, B (interstitial, 6 neighbours at 1.98–2.21 Å and the next at 3.53) changes the volume by +9.77 Å³, or +62% of one Mo atom's. The learned potential PET-OMat relaxed that cell, and r²SCAN relaxed it further.\nAnother site there (in place of one Mo, 5 neighbours at 2.46–2.62 Å and the next at 3.01) is 0.39 eV higher.\nThe energy to move one B from the grain to each site, without vibrations, so that a negative one attracts it. The learned potential PET-OMat picked and first relaxed these sites, and r²SCAN in the DFT code relaxed them further wherever its forces asked for that. A site's number names a place in that clean boundary, and is the same for every solute in this metal. Its count can take in other sites that are nearly alike.\n  Σ3(111) tilt, clean 2.05 J/m² at 0 K:\n    -2.78 eV, counted as 5.8 sites/nm² (interstitial, 11 neighbours at 2.13–2.92 Å and the next at 3.84)\n    -2.12 eV, counted as 11.6 sites/nm² (in place of one Mo, 0.4 Å from site 1, with like sites only 2.45 Å apart, 9 neighbours at 2.32–2.75 Å and the next at 3.13)\n  Σ5(310) tilt, clean 1.83 J/m² at 0 K:\n    -3.35 eV, counted as 6.4 sites/nm² (interstitial, 8 neighbours at 2.25–2.49 Å and the next at 3.29)\n  Σ5(210) tilt, clean 2.24 J/m² at 0 K:\n    -3.91 eV, counted as 4.5 sites/nm² (interstitial, 8 neighbours at 2.28–2.33 Å and the next at 3.11)\n    -3.73 eV, counted as 4.5 sites/nm² (interstitial, 8 neighbours at 2.27–2.34 Å and the next at 3.17)\nTo the three boundaries together, at 600 K and a quarter of a monolayer, the free energy of segregation is -3.19 eV. It would be -3.29 without the vibrations and thermal expansion, which are the learned potential's, on the structures that it relaxed.", "cells": [{"cell": "clean grain", "k_mesh": [6, 6, 6], "energy_eV": -635852.1504372944, "stress_GPa": [[0.0661, 0.0, -0.0], [0.0, 0.0661, 0.0], [-0.0, 0.0, 0.0661]], "total_site_moment_bohr_magnetons": 0.0, "start_made_by": "the ideal lattice", "start_angstrom": {"symbols": ["Mo", "Mo", "Mo", "Mo", "Mo", "Mo", "Mo", "Mo", "Mo", "Mo", "Mo", "Mo", "Mo", "Mo", "Mo", "Mo", "Mo", "Mo", "Mo", "Mo", "Mo", "Mo", "Mo", "Mo", "Mo", "Mo", "Mo", "Mo", "Mo", "Mo", "Mo", "Mo", "Mo", "Mo", "Mo", "Mo", "Mo", "Mo", "Mo", "Mo", "Mo", "Mo", "Mo", "Mo", "Mo", "Mo", "Mo", "Mo", "Mo", "Mo", "Mo", "Mo", "Mo", "Mo", "Mo", "Mo", "Mo", "Mo", "Mo", "Mo", "Mo", "Mo", "Mo", "Mo", "Mo", "Mo", "Mo", "Mo", "Mo", "Mo", "Mo", "Mo", "Mo", "Mo", "Mo", "Mo", "Mo", "Mo", "Mo", "Mo", "Mo", "Mo", "Mo", "Mo", "Mo", "Mo", "Mo", "Mo", "Mo", "Mo", "Mo", "Mo", "Mo", "Mo", "Mo", "Mo", "Mo", "Mo", "Mo", "Mo", "Mo", "Mo", "Mo", "Mo", "Mo", "Mo", "Mo", "Mo", "Mo", "Mo", "Mo", "Mo", "Mo", "Mo", "Mo", "Mo", "Mo", "Mo", "Mo", "Mo", "Mo", "Mo", "Mo", "Mo", "Mo", "Mo", "Mo", "Mo"], "cell": [[12.6044, 0.0, 0.0], [0.0, 12.6044, 0.0], [0.0, 0.0, 12.6044]], "positions": [[0.0, 0.0, 0.0], [1.57555, 1.57555, 1.57555], [0.0, 0.0, 3.1511], [1.57555, 1.57555, 4.72665], [0.0, 0.0, 6.3022], [1.57555, 1.57555, 7.87775], [0.0, 0.0, 9.4533], [1.57555, 1.57555, 11.02885], [0.0, 3.1511, 0.0], [1.57555, 4.72665, 1.57555], [0.0, 3.1511, 3.1511], [1.57555, 4.72665, 4.72665], [0.0, 3.1511, 6.3022], [1.57555, 4.72665, 7.87775], [0.0, 3.1511, 9.4533], [1.57555, 4.72665, 11.02885], [0.0, 6.3022, 0.0], [1.57555, 7.87775, 1.57555], [0.0, 6.3022, 3.1511], [1.57555, 7.87775, 4.72665], [0.0, 6.3022, 6.3022], [1.57555, 7.87775, 7.87775], [0.0, 6.3022, 9.4533], [1.57555, 7.87775, 11.02885], [0.0, 9.4533, 0.0], [1.57555, 11.02885, 1.57555], [0.0, 9.4533, 3.1511], [1.57555, 11.02885, 4.72665], [0.0, 9.4533, 6.3022], [1.57555, 11.02885, 7.87775], [0.0, 9.4533, 9.4533], [1.57555, 11.02885, 11.02885], [3.1511, 0.0, 0.0], [4.72665, 1.57555, 1.57555], [3.1511, 0.0, 3.1511], [4.72665, 1.57555, 4.72665], [3.1511, 0.0, 6.3022], [4.72665, 1.57555, 7.87775], [3.1511, 0.0, 9.4533], [4.72665, 1.57555, 11.02885], [3.1511, 3.1511, 0.0], [4.72665, 4.72665, 1.57555], [3.1511, 3.1511, 3.1511], [4.72665, 4.72665, 4.72665], [3.1511, 3.1511, 6.3022], [4.72665, 4.72665, 7.87775], [3.1511, 3.1511, 9.4533], [4.72665, 4.72665, 11.02885], [3.1511, 6.3022, 0.0], [4.72665, 7.87775, 1.57555], [3.1511, 6.3022, 3.1511], [4.72665, 7.87775, 4.72665], [3.1511, 6.3022, 6.3022], [4.72665, 7.87775, 7.87775], [3.1511, 6.3022, 9.4533], [4.72665, 7.87775, 11.02885], [3.1511, 9.4533, 0.0], [4.72665, 11.02885, 1.57555], [3.1511, 9.4533, 3.1511], [4.72665, 11.02885, 4.72665], [3.1511, 9.4533, 6.3022], [4.72665, 11.02885, 7.87775], [3.1511, 9.4533, 9.4533], [4.72665, 11.02885, 11.02885], [6.3022, 0.0, 0.0], [7.87775, 1.57555, 1.57555], [6.3022, 0.0, 3.1511], [7.87775, 1.57555, 4.72665], [6.3022, 0.0, 6.3022], [7.87775, 1.57555, 7.87775], [6.3022, 0.0, 9.4533], [7.87775, 1.57555, 11.02885], [6.3022, 3.1511, 0.0], [7.87775, 4.72665, 1.57555], [6.3022, 3.1511, 3.1511], [7.87775, 4.72665, 4.72665], [6.3022, 3.1511, 6.3022], [7.87775, 4.72665, 7.87775], [6.3022, 3.1511, 9.4533], [7.87775, 4.72665, 11.02885], [6.3022, 6.3022, 0.0], [7.87775, 7.87775, 1.57555], [6.3022, 6.3022, 3.1511], [7.87775, 7.87775, 4.72665], [6.3022, 6.3022, 6.3022], [7.87775, 7.87775, 7.87775], [6.3022, 6.3022, 9.4533], [7.87775, 7.87775, 11.02885], [6.3022, 9.4533, 0.0], [7.87775, 11.02885, 1.57555], [6.3022, 9.4533, 3.1511], [7.87775, 11.02885, 4.72665], [6.3022, 9.4533, 6.3022], [7.87775, 11.02885, 7.87775], [6.3022, 9.4533, 9.4533], [7.87775, 11.02885, 11.02885], [9.4533, 0.0, 0.0], [11.02885, 1.57555, 1.57555], [9.4533, 0.0, 3.1511], [11.02885, 1.57555, 4.72665], [9.4533, 0.0, 6.3022], [11.02885, 1.57555, 7.87775], [9.4533, 0.0, 9.4533], [11.02885, 1.57555, 11.02885], [9.4533, 3.1511, 0.0], [11.02885, 4.72665, 1.57555], [9.4533, 3.1511, 3.1511], [11.02885, 4.72665, 4.72665], [9.4533, 3.1511, 6.3022], [11.02885, 4.72665, 7.87775], [9.4533, 3.1511, 9.4533], [11.02885, 4.72665, 11.02885], [9.4533, 6.3022, 0.0], [11.02885, 7.87775, 1.57555], [9.4533, 6.3022, 3.1511], [11.02885, 7.87775, 4.72665], [9.4533, 6.3022, 6.3022], [11.02885, 7.87775, 7.87775], [9.4533, 6.3022, 9.4533], [11.02885, 7.87775, 11.02885], [9.4533, 9.4533, 0.0], [11.02885, 11.02885, 1.57555], [9.4533, 9.4533, 3.1511], [11.02885, 11.02885, 4.72665], [9.4533, 9.4533, 6.3022], [11.02885, 11.02885, 7.87775], [9.4533, 9.4533, 9.4533], [11.02885, 11.02885, 11.02885]]}, "relaxed_by_dft_angstrom": {"symbols": ["Mo", "Mo", "Mo", "Mo", "Mo", "Mo", "Mo", "Mo", "Mo", "Mo", "Mo", "Mo", "Mo", "Mo", "Mo", "Mo", "Mo", "Mo", "Mo", "Mo", "Mo", "Mo", "Mo", "Mo", "Mo", "Mo", "Mo", "Mo", "Mo", "Mo", "Mo", "Mo", "Mo", "Mo", "Mo", "Mo", "Mo", "Mo", "Mo", "Mo", "Mo", "Mo", "Mo", "Mo", "Mo", "Mo", "Mo", "Mo", "Mo", "Mo", "Mo", "Mo", "Mo", "Mo", "Mo", "Mo", "Mo", "Mo", "Mo", "Mo", "Mo", "Mo", "Mo", "Mo", "Mo", "Mo", "Mo", "Mo", "Mo", "Mo", "Mo", "Mo", "Mo", "Mo", "Mo", "Mo", "Mo", "Mo", "Mo", "Mo", "Mo", "Mo", "Mo", "Mo", "Mo", "Mo", "Mo", "Mo", "Mo", "Mo", "Mo", "Mo", "Mo", "Mo", "Mo", "Mo", "Mo", "Mo", "Mo", "Mo", "Mo", "Mo", "Mo", "Mo", "Mo", "Mo", "Mo", "Mo", "Mo", "Mo", "Mo", "Mo", "Mo", "Mo", "Mo", "Mo", "Mo", "Mo", "Mo", "Mo", "Mo", "Mo", "Mo", "Mo", "Mo", "Mo", "Mo", "Mo"], "cell": [[12.6044, 0.0, 0.0], [0.0, 12.6044, 0.0], [0.0, 0.0, 12.6044]], "positions": [[0.0, 0.0, 0.0], [1.57555, 1.57555, 1.57555], [0.0, 0.0, 3.1511], [1.57555, 1.57555, 4.72665], [0.0, 0.0, 6.3022], [1.57555, 1.57555, 7.87775], [0.0, 0.0, 9.4533], [1.57555, 1.57555, 11.02885], [0.0, 3.1511, 0.0], [1.57555, 4.72665, 1.57555], [0.0, 3.1511, 3.1511], [1.57555, 4.72665, 4.72665], [0.0, 3.1511, 6.3022], [1.57555, 4.72665, 7.87775], [0.0, 3.1511, 9.4533], [1.57555, 4.72665, 11.02885], [0.0, 6.3022, 0.0], [1.57555, 7.87775, 1.57555], [0.0, 6.3022, 3.1511], [1.57555, 7.87775, 4.72665], [0.0, 6.3022, 6.3022], [1.57555, 7.87775, 7.87775], [0.0, 6.3022, 9.4533], [1.57555, 7.87775, 11.02885], [0.0, 9.4533, 0.0], [1.57555, 11.02885, 1.57555], [0.0, 9.4533, 3.1511], [1.57555, 11.02885, 4.72665], [0.0, 9.4533, 6.3022], [1.57555, 11.02885, 7.87775], [0.0, 9.4533, 9.4533], [1.57555, 11.02885, 11.02885], [3.1511, 0.0, 0.0], [4.72665, 1.57555, 1.57555], [3.1511, 0.0, 3.1511], [4.72665, 1.57555, 4.72665], [3.1511, 0.0, 6.3022], [4.72665, 1.57555, 7.87775], [3.1511, 0.0, 9.4533], [4.72665, 1.57555, 11.02885], [3.1511, 3.1511, 0.0], [4.72665, 4.72665, 1.57555], [3.1511, 3.1511, 3.1511], [4.72665, 4.72665, 4.72665], [3.1511, 3.1511, 6.3022], [4.72665, 4.72665, 7.87775], [3.1511, 3.1511, 9.4533], [4.72665, 4.72665, 11.02885], [3.1511, 6.3022, 0.0], [4.72665, 7.87775, 1.57555], [3.1511, 6.3022, 3.1511], [4.72665, 7.87775, 4.72665], [3.1511, 6.3022, 6.3022], [4.72665, 7.87775, 7.87775], [3.1511, 6.3022, 9.4533], [4.72665, 7.87775, 11.02885], [3.1511, 9.4533, 0.0], [4.72665, 11.02885, 1.57555], [3.1511, 9.4533, 3.1511], [4.72665, 11.02885, 4.72665], [3.1511, 9.4533, 6.3022], [4.72665, 11.02885, 7.87775], [3.1511, 9.4533, 9.4533], [4.72665, 11.02885, 11.02885], [6.3022, 0.0, 0.0], [7.87775, 1.57555, 1.57555], [6.3022, 0.0, 3.1511], [7.87775, 1.57555, 4.72665], [6.3022, 0.0, 6.3022], [7.87775, 1.57555, 7.87775], [6.3022, 0.0, 9.4533], [7.87775, 1.57555, 11.02885], [6.3022, 3.1511, 0.0], [7.87775, 4.72665, 1.57555], [6.3022, 3.1511, 3.1511], [7.87775, 4.72665, 4.72665], [6.3022, 3.1511, 6.3022], [7.87775, 4.72665, 7.87775], [6.3022, 3.1511, 9.4533], [7.87775, 4.72665, 11.02885], [6.3022, 6.3022, 0.0], [7.87775, 7.87775, 1.57555], [6.3022, 6.3022, 3.1511], [7.87775, 7.87775, 4.72665], [6.3022, 6.3022, 6.3022], [7.87775, 7.87775, 7.87775], [6.3022, 6.3022, 9.4533], [7.87775, 7.87775, 11.02885], [6.3022, 9.4533, 0.0], [7.87775, 11.02885, 1.57555], [6.3022, 9.4533, 3.1511], [7.87775, 11.02885, 4.72665], [6.3022, 9.4533, 6.3022], [7.87775, 11.02885, 7.87775], [6.3022, 9.4533, 9.4533], [7.87775, 11.02885, 11.02885], [9.4533, 0.0, 0.0], [11.02885, 1.57555, 1.57555], [9.4533, 0.0, 3.1511], [11.02885, 1.57555, 4.72665], [9.4533, 0.0, 6.3022], [11.02885, 1.57555, 7.87775], [9.4533, 0.0, 9.4533], [11.02885, 1.57555, 11.02885], [9.4533, 3.1511, 0.0], [11.02885, 4.72665, 1.57555], [9.4533, 3.1511, 3.1511], [11.02885, 4.72665, 4.72665], [9.4533, 3.1511, 6.3022], [11.02885, 4.72665, 7.87775], [9.4533, 3.1511, 9.4533], [11.02885, 4.72665, 11.02885], [9.4533, 6.3022, 0.0], [11.02885, 7.87775, 1.57555], [9.4533, 6.3022, 3.1511], [11.02885, 7.87775, 4.72665], [9.4533, 6.3022, 6.3022], [11.02885, 7.87775, 7.87775], [9.4533, 6.3022, 9.4533], [11.02885, 7.87775, 11.02885], [9.4533, 9.4533, 0.0], [11.02885, 11.02885, 1.57555], [9.4533, 9.4533, 3.1511], [11.02885, 11.02885, 4.72665], [9.4533, 9.4533, 6.3022], [11.02885, 11.02885, 7.87775], [9.4533, 9.4533, 9.4533], [11.02885, 11.02885, 11.02885]]}}, {"cell": "grain with one B", "site": "interstitial, 6 neighbours at 1.98–2.21 Å and the next at 3.53", "energy_from_the_grain_eV": 0.0, "k_mesh": [6, 6, 6], "energy_eV": -636006.9466193819, "stress_GPa": [[-2.1439, -0.0, -0.0], [-0.0, -0.8111, -0.0], [-0.0, -0.0, -0.8111]], "total_site_moment_bohr_magnetons": 0.0, "start_made_by": "relaxation in the learned potential PET-OMat", "start_angstrom": {"symbols": ["Mo", "Mo", "Mo", "Mo", "Mo", "Mo", "Mo", "Mo", "Mo", "Mo", "Mo", "Mo", "Mo", "Mo", "Mo", "Mo", "Mo", "Mo", "Mo", "Mo", "Mo", "Mo", "Mo", "Mo", "Mo", "Mo", "Mo", "Mo", "Mo", "Mo", "Mo", "Mo", "Mo", "Mo", "Mo", "Mo", "Mo", "Mo", "Mo", "Mo", "Mo", "Mo", "Mo", "Mo", "Mo", "Mo", "Mo", "Mo", "Mo", "Mo", "Mo", "Mo", "Mo", "Mo", "Mo", "Mo", "Mo", "Mo", "Mo", "Mo", "Mo", "Mo", "Mo", "Mo", "Mo", "Mo", "Mo", "Mo", "Mo", "Mo", "Mo", "Mo", "Mo", "Mo", "Mo", "Mo", "Mo", "Mo", "Mo", "Mo", "Mo", "Mo", "Mo", "Mo", "Mo", "Mo", "Mo", "Mo", "Mo", "Mo", "Mo", "Mo", "Mo", "Mo", "Mo", "Mo", "Mo", "Mo", "Mo", "Mo", "Mo", "Mo", "Mo", "Mo", "Mo", "Mo", "Mo", "Mo", "Mo", "Mo", "Mo", "Mo", "Mo", "Mo", "Mo", "Mo", "Mo", "Mo", "Mo", "Mo", "Mo", "Mo", "Mo", "Mo", "Mo", "Mo", "Mo", "Mo", "B"], "cell": [[12.6044, 0.0, 0.0], [0.0, 12.6044, 0.0], [0.0, 0.0, 12.6044]], "positions": [[-0.414847, 0.001288, 0.004482], [1.576195, 1.553922, 1.557116], [-0.015758, 0.001288, 3.156793], [1.576195, 1.572214, 4.719869], [0.004432, 0.001288, 6.306682], [1.576195, 1.572214, 7.893494], [-0.015758, 0.001288, 9.456571], [1.576195, 1.553922, 11.056247], [-0.015758, 3.153599, 0.004482], [1.576195, 4.716676, 1.575408], [-0.000753, 3.159928, 3.163122], [1.576195, 4.726444, 4.729638], [0.003795, 3.151253, 6.306682], [1.576195, 4.726444, 7.883725], [-0.000753, 3.159928, 9.450241], [1.576195, 4.716676, 11.037956], [0.004432, 6.303488, 0.004482], [1.576195, 7.8903, 1.575408], [0.003795, 6.303488, 3.154447], [1.576195, 7.880531, 4.729638], [0.004078, 6.303488, 6.306682], [1.576195, 7.880531, 7.883725], [0.003795, 6.303488, 9.458916], [1.576195, 7.8903, 11.037956], [-0.015758, 9.453377, 0.004482], [1.576195, 11.053053, 1.557116], [-0.000753, 9.447047, 3.163122], [1.576195, 11.034762, 4.719869], [0.003795, 9.455723, 6.306682], [1.576195, 11.034762, 7.893494], [-0.000753, 9.447047, 9.450241], [1.576195, 11.053053, 11.056247], [3.567237, 0.001288, 0.004482], [4.778336, 1.617071, 1.620265], [3.168148, 0.001288, 3.156793], [4.72629, 1.578883, 4.739478], [3.147958, 0.001288, 6.306682], [4.72629, 1.578883, 7.873886], [3.168148, 0.001288, 9.456571], [4.778336, 1.617071, 10.993099], [3.168148, 3.153599, 0.004482], [4.72629, 4.736284, 1.582077], [3.153143, 3.159928, 3.163122], [4.724788, 4.730624, 4.733818], [3.148595, 3.151253, 6.306682], [4.724788, 4.730624, 7.879545], [3.153143, 3.159928, 9.450241], [4.72629, 4.736284, 11.031287], [3.147958, 6.303488, 0.004482], [4.72629, 7.870692, 1.582077], [3.148595, 6.303488, 3.154447], [4.724788, 7.876352, 4.733818], [3.148312, 6.303488, 6.306682], [4.724788, 7.876352, 7.879545], [3.148595, 6.303488, 9.458916], [4.72629, 7.870692, 11.031287], [3.168148, 9.453377, 0.004482], [4.778336, 10.989905, 1.620265], [3.153143, 9.447047, 3.163122], [4.72629, 11.028093, 4.739478], [3.148595, 9.455723, 6.306682], [4.72629, 11.028093, 7.873886], [3.153143, 9.447047, 9.450241], [4.778336, 10.989905, 10.993099], [6.385232, 0.001288, 0.004482], [7.878395, 1.590291, 1.593485], [6.315415, 0.001288, 3.168749], [7.878395, 1.580876, 4.739438], [6.301694, 0.001288, 6.306682], [7.878395, 1.580876, 7.873926], [6.315415, 0.001288, 9.444614], [7.878395, 1.590291, 11.019878], [6.315415, 3.165556, 0.004482], [7.878395, 4.736244, 1.58407], [6.306636, 3.165934, 3.169128], [7.878395, 4.730301, 4.733494], [6.300205, 3.152937, 6.306682], [7.878395, 4.730301, 7.879869], [6.306636, 3.165934, 9.444235], [7.878395, 4.736244, 11.029294], [6.301694, 6.303488, 0.004482], [7.878395, 7.870732, 1.58407], [6.300205, 6.303488, 3.156131], [7.878395, 7.876675, 4.733494], [6.299827, 6.303488, 6.306682], [7.878395, 7.876675, 7.879869], [6.300205, 6.303488, 9.457233], [7.878395, 7.870732, 11.029294], [6.315415, 9.44142, 0.004482], [7.878395, 11.016684, 1.593485], [6.306636, 9.441042, 3.169128], [7.878395, 11.0261, 4.739438], [6.300205, 9.454039, 6.306682], [7.878395, 11.0261, 7.873926], [6.306636, 9.441042, 9.444235], [7.878395, 11.016684, 11.019878], [9.371558, 0.001288, 0.004482], [10.978454, 1.617071, 1.620265], [9.441375, 0.001288, 3.168749], [11.0305, 1.578883, 4.739478], [9.455096, 0.001288, 6.306682], [11.0305, 1.578883, 7.873886], [9.441375, 0.001288, 9.444614], [10.978454, 1.617071, 10.993099], [9.441375, 3.165556, 0.004482], [11.0305, 4.736284, 1.582077], [9.450154, 3.165934, 3.169128], [11.032002, 4.730624, 4.733818], [9.456585, 3.152937, 6.306682], [11.032002, 4.730624, 7.879545], [9.450154, 3.165934, 9.444235], [11.0305, 4.736284, 11.031287], [9.455096, 6.303488, 0.004482], [11.0305, 7.870692, 1.582077], [9.456585, 6.303488, 3.156131], [11.032002, 7.876352, 4.733818], [9.456963, 6.303488, 6.306682], [11.032002, 7.876352, 7.879545], [9.456585, 6.303488, 9.457233], [11.0305, 7.870692, 11.031287], [9.441375, 9.44142, 0.004482], [10.978454, 10.989905, 1.620265], [9.450154, 9.441042, 3.169128], [11.0305, 11.028093, 4.739478], [9.456585, 9.454039, 6.306682], [11.0305, 11.028093, 7.873886], [9.450154, 9.441042, 9.444235], [10.978454, 10.989905, 10.993099], [1.576195, 0.001288, 0.004482]]}, "relaxed_by_dft_angstrom": {"symbols": ["Mo", "Mo", "Mo", "Mo", "Mo", "Mo", "Mo", "Mo", "Mo", "Mo", "Mo", "Mo", "Mo", "Mo", "Mo", "Mo", "Mo", "Mo", "Mo", "Mo", "Mo", "Mo", "Mo", "Mo", "Mo", "Mo", "Mo", "Mo", "Mo", "Mo", "Mo", "Mo", "Mo", "Mo", "Mo", "Mo", "Mo", "Mo", "Mo", "Mo", "Mo", "Mo", "Mo", "Mo", "Mo", "Mo", "Mo", "Mo", "Mo", "Mo", "Mo", "Mo", "Mo", "Mo", "Mo", "Mo", "Mo", "Mo", "Mo", "Mo", "Mo", "Mo", "Mo", "Mo", "Mo", "Mo", "Mo", "Mo", "Mo", "Mo", "Mo", "Mo", "Mo", "Mo", "Mo", "Mo", "Mo", "Mo", "Mo", "Mo", "Mo", "Mo", "Mo", "Mo", "Mo", "Mo", "Mo", "Mo", "Mo", "Mo", "Mo", "Mo", "Mo", "Mo", "Mo", "Mo", "Mo", "Mo", "Mo", "Mo", "Mo", "Mo", "Mo", "Mo", "Mo", "Mo", "Mo", "Mo", "Mo", "Mo", "Mo", "Mo", "Mo", "Mo", "Mo", "Mo", "Mo", "Mo", "Mo", "Mo", "Mo", "Mo", "Mo", "Mo", "Mo", "Mo", "Mo", "Mo", "B"], "cell": [[12.6044, 0.0, 0.0], [0.0, 12.6044, 0.0], [0.0, 0.0, 12.6044]], "positions": [[-0.402331, 0.001288, 0.004482], [1.576195, 1.562039, 1.565233], [-0.019147, 0.001288, 3.156954], [1.576195, 1.57452, 4.722897], [0.00356, 0.001288, 6.306682], [1.576195, 1.57452, 7.890467], [-0.019147, 0.001288, 9.45641], [1.576195, 1.562039, 11.048131], [-0.019147, 3.15376, 0.004482], [1.576195, 4.719703, 1.577714], [-0.001113, 3.158215, 3.161409], [1.576195, 4.726009, 4.729203], [0.002573, 3.152512, 6.306682], [1.576195, 4.726009, 7.88416], [-0.001113, 3.158215, 9.451955], [1.576195, 4.719703, 11.03565], [0.00356, 6.303488, 0.004482], [1.576195, 7.887273, 1.577714], [0.002573, 6.303488, 3.155706], [1.576195, 7.880966, 4.729203], [0.005368, 6.303488, 6.306682], [1.576195, 7.880966, 7.88416], [0.002573, 6.303488, 9.457658], [1.576195, 7.887273, 11.03565], [-0.019147, 9.453216, 0.004482], [1.576195, 11.044937, 1.565233], [-0.001113, 9.448761, 3.161409], [1.576195, 11.032456, 4.722897], [0.002573, 9.454464, 6.306682], [1.576195, 11.032456, 7.890467], [-0.001113, 9.448761, 9.451955], [1.576195, 11.044937, 11.048131], [3.554721, 0.001288, 0.004482], [4.776765, 1.617669, 1.620862], [3.171537, 0.001288, 3.156954], [4.726008, 1.578441, 4.739285], [3.14883, 0.001288, 6.306682], [4.726008, 1.578441, 7.874079], [3.171537, 0.001288, 9.45641], [4.776765, 1.617669, 10.992501], [3.171537, 3.15376, 0.004482], [4.726008, 4.736091, 1.581635], [3.153503, 3.158215, 3.161409], [4.725283, 4.729123, 4.732317], [3.149817, 3.152512, 6.306682], [4.725283, 4.729123, 7.881047], [3.153503, 3.158215, 9.451955], [4.726008, 4.736091, 11.031728], [3.14883, 6.303488, 0.004482], [4.726008, 7.870885, 1.581635], [3.149817, 6.303488, 3.155706], [4.725283, 7.877853, 4.732317], [3.147022, 6.303488, 6.306682], [4.725283, 7.877853, 7.881047], [3.149817, 6.303488, 9.457658], [4.726008, 7.870885, 11.031728], [3.171537, 9.453216, 0.004482], [4.776765, 10.989307, 1.620862], [3.153503, 9.448761, 3.161409], [4.726008, 11.028534, 4.739285], [3.149817, 9.454464, 6.306682], [4.726008, 11.028534, 7.874079], [3.153503, 9.448761, 9.451955], [4.776765, 10.989307, 10.992501], [6.376265, 0.001288, 0.004482], [7.878395, 1.589003, 1.592197], [6.315482, 0.001288, 3.16818], [7.878395, 1.581411, 4.738596], [6.301125, 0.001288, 6.306682], [7.878395, 1.581411, 7.874768], [6.315482, 0.001288, 9.445184], [7.878395, 1.589003, 11.021167], [6.315482, 3.164986, 0.004482], [7.878395, 4.735402, 1.584605], [6.30643, 3.165888, 3.169082], [7.878395, 4.730044, 4.733238], [6.300439, 3.154775, 6.306682], [7.878395, 4.730044, 7.880126], [6.30643, 3.165888, 9.444282], [7.878395, 4.735402, 11.028759], [6.301125, 6.303488, 0.004482], [7.878395, 7.871574, 1.584605], [6.300439, 6.303488, 3.157969], [7.878395, 7.876932, 4.733238], [6.297385, 6.303488, 6.306682], [7.878395, 7.876932, 7.880126], [6.300439, 6.303488, 9.455395], [7.878395, 7.871574, 11.028759], [6.315482, 9.44199, 0.004482], [7.878395, 11.017973, 1.592197], [6.30643, 9.441088, 3.169082], [7.878395, 11.025565, 4.738596], [6.300439, 9.452201, 6.306682], [7.878395, 11.025565, 7.874768], [6.30643, 9.441088, 9.444282], [7.878395, 11.017973, 11.021167], [9.380525, 0.001288, 0.004482], [10.980025, 1.617669, 1.620862], [9.441308, 0.001288, 3.16818], [11.030782, 1.578441, 4.739285], [9.455665, 0.001288, 6.306682], [11.030782, 1.578441, 7.874079], [9.441308, 0.001288, 9.445184], [10.980025, 1.617669, 10.992501], [9.441308, 3.164986, 0.004482], [11.030782, 4.736091, 1.581635], [9.45036, 3.165888, 3.169082], [11.031507, 4.729123, 4.732317], [9.456351, 3.154775, 6.306682], [11.031507, 4.729123, 7.881047], [9.45036, 3.165888, 9.444282], [11.030782, 4.736091, 11.031728], [9.455665, 6.303488, 0.004482], [11.030782, 7.870885, 1.581635], [9.456351, 6.303488, 3.157969], [11.031507, 7.877853, 4.732317], [9.459405, 6.303488, 6.306682], [11.031507, 7.877853, 7.881047], [9.456351, 6.303488, 9.455395], [11.030782, 7.870885, 11.031728], [9.441308, 9.44199, 0.004482], [10.980025, 10.989307, 1.620862], [9.45036, 9.441088, 3.169082], [11.030782, 11.028534, 4.739285], [9.456351, 9.452201, 6.306682], [11.030782, 11.028534, 7.874079], [9.45036, 9.441088, 9.444282], [10.980025, 10.989307, 10.992501], [1.576195, 0.001288, 0.004482]]}}, {"cell": "grain with one B", "site": "in place of one Mo, 5 neighbours at 2.46–2.62 Å and the next at 3.01", "energy_from_the_grain_eV": 0.388, "k_mesh": [6, 6, 6], "energy_eV": -631038.9862096845, "stress_GPa": [[0.87, -0.0, -0.0], [-0.0, 0.9872, -0.0], [-0.0, -0.0, 0.9872]], "total_site_moment_bohr_magnetons": 0.0, "start_made_by": "relaxation in the learned potential PET-OMat", "start_angstrom": {"symbols": ["B", "Mo", "Mo", "Mo", "Mo", "Mo", "Mo", "Mo", "Mo", "Mo", "Mo", "Mo", "Mo", "Mo", "Mo", "Mo", "Mo", "Mo", "Mo", "Mo", "Mo", "Mo", "Mo", "Mo", "Mo", "Mo", "Mo", "Mo", "Mo", "Mo", "Mo", "Mo", "Mo", "Mo", "Mo", "Mo", "Mo", "Mo", "Mo", "Mo", "Mo", "Mo", "Mo", "Mo", "Mo", "Mo", "Mo", "Mo", "Mo", "Mo", "Mo", "Mo", "Mo", "Mo", "Mo", "Mo", "Mo", "Mo", "Mo", "Mo", "Mo", "Mo", "Mo", "Mo", "Mo", "Mo", "Mo", "Mo", "Mo", "Mo", "Mo", "Mo", "Mo", "Mo", "Mo", "Mo", "Mo", "Mo", "Mo", "Mo", "Mo", "Mo", "Mo", "Mo", "Mo", "Mo", "Mo", "Mo", "Mo", "Mo", "Mo", "Mo", "Mo", "Mo", "Mo", "Mo", "Mo", "Mo", "Mo", "Mo", "Mo", "Mo", "Mo", "Mo", "Mo", "Mo", "Mo", "Mo", "Mo", "Mo", "Mo", "Mo", "Mo", "Mo", "Mo", "Mo", "Mo", "Mo", "Mo", "Mo", "Mo", "Mo", "Mo", "Mo", "Mo", "Mo", "Mo", "Mo"], "cell": [[12.6044, 0.0, 0.0], [0.0, 12.6044, 0.0], [0.0, 0.0, 12.6044]], "positions": [[-0.302761, 0.001355, 0.004551], [1.553325, 1.549667, 1.552863], [0.005576, 0.001355, 3.111733], [1.576831, 1.575313, 4.72582], [0.002884, 0.001355, 6.306751], [1.576831, 1.575313, 7.887683], [0.005576, 0.001355, 9.501769], [1.553325, 1.549667, 11.060639], [0.005576, 3.108537, 0.004551], [1.576831, 4.722623, 1.57851], [0.001938, 3.143688, 3.146885], [1.576779, 4.725521, 4.728718], [0.003046, 3.149974, 6.306751], [1.576779, 4.725521, 7.884785], [0.001938, 3.143688, 9.466618], [1.576831, 4.722623, 11.034993], [0.002884, 6.303555, 0.004551], [1.576831, 7.884486, 1.57851], [0.003046, 6.303555, 3.153171], [1.576779, 7.881588, 4.728718], [0.002086, 6.303555, 6.306751], [1.576779, 7.881588, 7.884785], [0.003046, 6.303555, 9.460332], [1.576831, 7.884486, 11.034993], [0.005576, 9.498572, 0.004551], [1.553325, 11.057443, 1.552863], [0.001938, 9.463421, 3.146885], [1.576831, 11.031796, 4.72582], [0.003046, 9.457135, 6.306751], [1.576831, 11.031796, 7.887683], [0.001938, 9.463421, 9.466618], [1.553325, 11.057443, 11.060639], [3.128204, 0.001355, 0.004551], [4.728432, 1.576531, 1.579727], [3.145637, 0.001355, 3.144559], [4.726125, 1.575004, 4.728522], [3.151042, 0.001355, 6.306751], [4.726125, 1.575004, 7.884981], [3.145637, 0.001355, 9.468943], [4.728432, 1.576531, 11.033775], [3.145637, 3.141363, 0.004551], [4.726125, 4.725325, 1.578201], [3.14614, 3.144404, 3.147601], [4.7289, 4.728202, 4.731399], [3.150876, 3.149577, 6.306751], [4.7289, 4.728202, 7.882104], [3.14614, 3.144404, 9.465902], [4.726125, 4.725325, 11.035302], [3.151042, 6.303555, 0.004551], [4.726125, 7.881784, 1.578201], [3.150876, 6.303555, 3.152773], [4.7289, 7.878907, 4.731399], [3.153487, 6.303555, 6.306751], [4.7289, 7.878907, 7.882104], [3.150876, 6.303555, 9.460729], [4.726125, 7.881784, 11.035302], [3.145637, 9.465747, 0.004551], [4.728432, 11.030579, 1.579727], [3.14614, 9.462705, 3.147601], [4.726125, 11.032105, 4.728522], [3.150876, 9.457533, 6.306751], [4.726125, 11.032105, 7.884981], [3.14614, 9.462705, 9.465902], [4.728432, 11.030579, 11.033775], [6.316151, 0.001355, 0.004551], [7.887756, 1.576245, 1.579441], [6.30655, 0.001355, 3.153259], [7.881626, 1.575737, 4.729657], [6.304139, 0.001355, 6.306751], [7.881626, 1.575737, 7.883846], [6.30655, 0.001355, 9.460243], [7.887756, 1.576245, 11.034061], [6.30655, 3.150062, 0.004551], [7.881626, 4.72646, 1.578934], [6.304079, 3.149635, 3.152832], [7.879568, 4.728286, 4.731483], [6.304431, 3.153273, 6.306751], [7.879568, 4.728286, 7.88202], [6.304079, 3.149635, 9.460671], [7.881626, 4.72646, 11.034569], [6.304139, 6.303555, 0.004551], [7.881626, 7.880649, 1.578934], [6.304431, 6.303555, 3.15647], [7.879568, 7.878823, 4.731483], [6.302857, 6.303555, 6.306751], [7.879568, 7.878823, 7.88202], [6.304431, 6.303555, 9.457033], [7.881626, 7.880649, 11.034569], [6.30655, 9.457047, 0.004551], [7.887756, 11.030865, 1.579441], [6.304079, 9.457474, 3.152832], [7.881626, 11.031372, 4.729657], [6.304431, 9.453836, 6.306751], [7.881626, 11.031372, 7.883846], [6.304079, 9.457474, 9.460671], [7.887756, 11.030865, 11.034061], [9.515353, 0.001355, 0.004551], [11.052244, 1.555616, 1.558813], [9.464724, 0.001355, 3.149465], [11.031964, 1.576543, 4.727157], [9.458076, 0.001355, 6.306751], [11.031964, 1.576543, 7.886346], [9.464724, 0.001355, 9.464038], [11.052244, 1.555616, 11.05469], [9.464724, 3.146268, 0.004551], [11.031964, 4.72396, 1.57974], [9.46036, 3.148769, 3.151966], [11.033313, 4.72594, 4.729136], [9.458971, 3.14948, 6.306751], [11.033313, 4.72594, 7.884366], [9.46036, 3.148769, 9.461537], [11.031964, 4.72396, 11.033763], [9.458076, 6.303555, 0.004551], [11.031964, 7.883149, 1.57974], [9.458971, 6.303555, 3.152677], [11.033313, 7.88117, 4.729136], [9.454053, 6.303555, 6.306751], [11.033313, 7.88117, 7.884366], [9.458971, 6.303555, 9.460826], [11.031964, 7.883149, 11.033763], [9.464724, 9.460841, 0.004551], [11.052244, 11.051493, 1.558813], [9.46036, 9.45834, 3.151966], [11.031964, 11.030566, 4.727157], [9.458971, 9.457629, 6.306751], [11.031964, 11.030566, 7.886346], [9.46036, 9.45834, 9.461537], [11.052244, 11.051493, 11.05469]]}, "relaxed_by_dft_angstrom": {"symbols": ["B", "Mo", "Mo", "Mo", "Mo", "Mo", "Mo", "Mo", "Mo", "Mo", "Mo", "Mo", "Mo", "Mo", "Mo", "Mo", "Mo", "Mo", "Mo", "Mo", "Mo", "Mo", "Mo", "Mo", "Mo", "Mo", "Mo", "Mo", "Mo", "Mo", "Mo", "Mo", "Mo", "Mo", "Mo", "Mo", "Mo", "Mo", "Mo", "Mo", "Mo", "Mo", "Mo", "Mo", "Mo", "Mo", "Mo", "Mo", "Mo", "Mo", "Mo", "Mo", "Mo", "Mo", "Mo", "Mo", "Mo", "Mo", "Mo", "Mo", "Mo", "Mo", "Mo", "Mo", "Mo", "Mo", "Mo", "Mo", "Mo", "Mo", "Mo", "Mo", "Mo", "Mo", "Mo", "Mo", "Mo", "Mo", "Mo", "Mo", "Mo", "Mo", "Mo", "Mo", "Mo", "Mo", "Mo", "Mo", "Mo", "Mo", "Mo", "Mo", "Mo", "Mo", "Mo", "Mo", "Mo", "Mo", "Mo", "Mo", "Mo", "Mo", "Mo", "Mo", "Mo", "Mo", "Mo", "Mo", "Mo", "Mo", "Mo", "Mo", "Mo", "Mo", "Mo", "Mo", "Mo", "Mo", "Mo", "Mo", "Mo", "Mo", "Mo", "Mo", "Mo", "Mo", "Mo", "Mo"], "cell": [[12.6044, 0.0, 0.0], [0.0, 12.6044, 0.0], [0.0, 0.0, 12.6044]], "positions": [[-0.478004, 0.001355, 0.004551], [1.569665, 1.564983, 1.56818], [0.012989, 0.001355, 3.108207], [1.575786, 1.573658, 4.728898], [0.005586, 0.001355, 6.306751], [1.575786, 1.573658, 7.884605], [0.012989, 0.001355, 9.505295], [1.569665, 1.564983, 11.045323], [0.012989, 3.105011, 0.004551], [1.575786, 4.725701, 1.576854], [0.00408, 3.148398, 3.151594], [1.578553, 4.724417, 4.727613], [0.005972, 3.150261, 6.306751], [1.578553, 4.724417, 7.885889], [0.00408, 3.148398, 9.461908], [1.575786, 4.725701, 11.036648], [0.005586, 6.303555, 0.004551], [1.575786, 7.881408, 1.576854], [0.005972, 6.303555, 3.153458], [1.578553, 7.882693, 4.727613], [0.003386, 6.303555, 6.306751], [1.578553, 7.882693, 7.885889], [0.005972, 6.303555, 9.460045], [1.575786, 7.881408, 11.036648], [0.012989, 9.502099, 0.004551], [1.569665, 11.042126, 1.56818], [0.00408, 9.458712, 3.151594], [1.575786, 11.033452, 4.728898], [0.005972, 9.456848, 6.306751], [1.575786, 11.033452, 7.884605], [0.00408, 9.458712, 9.461908], [1.569665, 11.042126, 11.045323], [3.12554, 0.001355, 0.004551], [4.731221, 1.574572, 1.577769], [3.153622, 0.001355, 3.150223], [4.72598, 1.575611, 4.726933], [3.153542, 0.001355, 6.306751], [4.72598, 1.575611, 7.886569], [3.153622, 0.001355, 9.463279], [4.731221, 1.574572, 11.035734], [3.153622, 3.147027, 0.004551], [4.72598, 4.723737, 1.578808], [3.145017, 3.143431, 3.146627], [4.72942, 4.727916, 4.731112], [3.153777, 3.150311, 6.306751], [4.72942, 4.727916, 7.88239], [3.145017, 3.143431, 9.466875], [4.72598, 4.723737, 11.034695], [3.153542, 6.303555, 0.004551], [4.72598, 7.883373, 1.578808], [3.153777, 6.303555, 3.153507], [4.72942, 7.879194, 4.731112], [3.15781, 6.303555, 6.306751], [4.72942, 7.879194, 7.88239], [3.153777, 6.303555, 9.459995], [4.72598, 7.883373, 11.034695], [3.153622, 9.460083, 0.004551], [4.731221, 11.032537, 1.577769], [3.145017, 9.463679, 3.146627], [4.72598, 11.031498, 4.726933], [3.153777, 9.456799, 6.306751], [4.72598, 11.031498, 7.886569], [3.145017, 9.463679, 9.466875], [4.731221, 11.032537, 11.035734], [6.312088, 0.001355, 0.004551], [7.885238, 1.576725, 1.579921], [6.310103, 0.001355, 3.15382], [7.884318, 1.577151, 4.729348], [6.30616, 0.001355, 6.306751], [7.884318, 1.577151, 7.884155], [6.310103, 0.001355, 9.459683], [7.885238, 1.576725, 11.033581], [6.310103, 3.150623, 0.004551], [7.884318, 4.726151, 1.580348], [6.303752, 3.150083, 3.153279], [7.881241, 4.728064, 4.731261], [6.307024, 3.156685, 6.306751], [7.881241, 4.728064, 7.882242], [6.303752, 3.150083, 9.460223], [7.884318, 4.726151, 11.033155], [6.30616, 6.303555, 0.004551], [7.884318, 7.880958, 1.580348], [6.307024, 6.303555, 3.159882], [7.881241, 7.879045, 4.731261], [6.303845, 6.303555, 6.306751], [7.881241, 7.879045, 7.882242], [6.307024, 6.303555, 9.453621], [7.884318, 7.880958, 11.033155], [6.310103, 9.456486, 0.004551], [7.885238, 11.030385, 1.579921], [6.303752, 9.457027, 3.153279], [7.884318, 11.029958, 4.729348], [6.307024, 9.450424, 6.306751], [7.884318, 11.029958, 7.884155], [6.303752, 9.457027, 9.460223], [7.885238, 11.030385, 11.033581], [9.501529, 0.001355, 0.004551], [11.040786, 1.561941, 1.565137], [9.46016, 0.001355, 3.154425], [11.034606, 1.57494, 4.72705], [9.460065, 0.001355, 6.306751], [11.034606, 1.57494, 7.886453], [9.46016, 0.001355, 9.459078], [11.040786, 1.561941, 11.048365], [9.46016, 3.151228, 0.004551], [11.034606, 4.723853, 1.578137], [9.459505, 3.149916, 3.153112], [11.033772, 4.724592, 4.727789], [9.461762, 3.149303, 6.306751], [11.033772, 4.724592, 7.885714], [9.459505, 3.149916, 9.46039], [11.034606, 4.723853, 11.035365], [9.460065, 6.303555, 0.004551], [11.034606, 7.883256, 1.578137], [9.461762, 6.303555, 3.152499], [11.033772, 7.882517, 4.727789], [9.451606, 6.303555, 6.306751], [11.033772, 7.882517, 7.885714], [9.461762, 6.303555, 9.461003], [11.034606, 7.883256, 11.035365], [9.46016, 9.455881, 0.004551], [11.040786, 11.045169, 1.565137], [9.459505, 9.457194, 3.153112], [11.034606, 11.032169, 4.72705], [9.461762, 9.457807, 6.306751], [11.034606, 11.032169, 7.886453], [9.459505, 9.457194, 9.46039], [11.040786, 11.045169, 11.048365]]}}, {"cell": "clean Σ3(111) tilt boundary", "k_mesh": [5, 5, 2], "energy_eV": -476871.49597638065, "stress_GPa": [[2.1327, -0.0106, -0.0031], [-0.0106, 2.119, -0.0477], [-0.0031, -0.0477, 0.9486]], "total_site_moment_bohr_magnetons": 0.0, "start_made_by": "relaxation in the learned potential PET-OMat", "start_angstrom": {"symbols": ["Mo", "Mo", "Mo", "Mo", "Mo", "Mo", "Mo", "Mo", "Mo", "Mo", "Mo", "Mo", "Mo", "Mo", "Mo", "Mo", "Mo", "Mo", "Mo", "Mo", "Mo", "Mo", "Mo", "Mo", "Mo", "Mo", "Mo", "Mo", "Mo", "Mo", "Mo", "Mo", "Mo", "Mo", "Mo", "Mo", "Mo", "Mo", "Mo", "Mo", "Mo", "Mo", "Mo", "Mo", "Mo", "Mo", "Mo", "Mo", "Mo", "Mo", "Mo", "Mo", "Mo", "Mo", "Mo", "Mo", "Mo", "Mo", "Mo", "Mo", "Mo", "Mo", "Mo", "Mo", "Mo", "Mo", "Mo", "Mo", "Mo", "Mo", "Mo", "Mo", "Mo", "Mo", "Mo", "Mo", "Mo", "Mo", "Mo", "Mo", "Mo", "Mo", "Mo", "Mo", "Mo", "Mo", "Mo", "Mo", "Mo", "Mo", "Mo", "Mo", "Mo", "Mo", "Mo", "Mo"], "cell": [[8.912657, 0.0, 0.0], [4.456328, 7.718587, 0.0], [-1.931076, 0.771859, 22.430559]], "positions": [[-0.902626, 1.562331, 17.290466], [1.399694, 2.72393, 18.512611], [3.628939, 4.012371, 19.229863], [-0.82497, 1.433999, 20.139424], [1.400977, 2.724007, 21.103054], [3.631038, 4.007791, 21.969558], [1.105023, 0.664023, 0.485486], [3.335085, 1.947806, 1.35199], [5.561031, 3.237814, 2.315621], [1.107122, 0.659443, 3.225182], [3.336367, 1.947883, 3.942433], [5.638687, 3.109482, 5.164578], [1.254547, 2.976905, 16.066221], [5.712955, 8.122096, 15.34456], [3.481143, 1.694458, 14.435229], [1.254851, 2.977047, 13.47698], [5.709964, 8.125701, 12.613772], [3.482292, 1.692371, 11.679407], [1.25377, 2.979443, 10.775637], [1.254262, 0.405406, 9.841272], [3.48121, 1.694767, 8.978065], [1.254918, 2.977355, 8.019815], [1.25127, 0.409011, 7.110484], [3.481514, 1.694908, 6.388823], [1.325538, 5.421625, 17.290466], [3.627858, 6.583223, 18.512611], [5.857103, 7.871664, 19.229863], [1.403195, 5.293293, 20.139424], [3.629141, 6.5833, 21.103054], [5.859202, 7.867084, 21.969558], [3.333187, 4.523316, 0.485486], [5.563249, 5.8071, 1.35199], [7.789195, 7.097108, 2.315621], [3.335286, 4.518736, 3.225182], [5.564531, 5.807177, 3.942433], [7.866851, 6.968776, 5.164578], [3.482712, 6.836199, 16.066221], [3.484791, 4.262803, 15.34456], [5.709307, 5.553752, 14.435229], [3.483015, 6.83634, 13.47698], [3.4818, 4.266408, 12.613772], [5.710456, 5.551664, 11.679407], [3.481934, 6.838736, 10.775637], [3.482426, 4.264699, 9.841272], [5.709375, 5.55406, 8.978065], [3.483082, 6.836649, 8.019815], [3.479435, 4.268304, 7.110484], [5.709678, 5.554202, 6.388823], [3.553702, 1.562331, 17.290466], [5.856023, 2.72393, 18.512611], [8.085267, 4.012371, 19.229863], [3.631359, 1.433999, 20.139424], [5.857305, 2.724007, 21.103054], [8.087367, 4.007791, 21.969558], [5.561351, 0.664023, 0.485486], [7.791413, 1.947806, 1.35199], [10.017359, 3.237814, 2.315621], [5.56345, 0.659443, 3.225182], [7.792695, 1.947883, 3.942433], [10.095016, 3.109482, 5.164578], [5.710876, 2.976905, 16.066221], [10.169283, 8.122096, 15.34456], [7.937472, 1.694458, 14.435229], [5.711179, 2.977047, 13.47698], [10.166292, 8.125701, 12.613772], [7.93862, 1.692371, 11.679407], [5.710098, 2.979443, 10.775637], [5.71059, 0.405406, 9.841272], [7.937539, 1.694767, 8.978065], [5.711246, 2.977355, 8.019815], [5.707599, 0.409011, 7.110484], [7.937842, 1.694908, 6.388823], [5.781867, 5.421625, 17.290466], [8.084187, 6.583223, 18.512611], [10.313432, 7.871664, 19.229863], [5.859523, 5.293293, 20.139424], [8.085469, 6.5833, 21.103054], [10.315531, 7.867084, 21.969558], [7.789516, 4.523316, 0.485486], [10.019577, 5.8071, 1.35199], [12.245523, 7.097108, 2.315621], [7.791615, 4.518736, 3.225182], [10.020859, 5.807177, 3.942433], [12.32318, 6.968776, 5.164578], [7.93904, 6.836199, 16.066221], [7.941119, 4.262803, 15.34456], [10.165636, 5.553752, 14.435229], [7.939343, 6.83634, 13.47698], [7.938128, 4.266408, 12.613772], [10.166784, 5.551664, 11.679407], [7.938262, 6.838736, 10.775637], [7.938754, 4.264699, 9.841272], [10.165703, 5.55406, 8.978065], [7.93941, 6.836649, 8.019815], [7.935763, 4.268304, 7.110484], [10.166006, 5.554202, 6.388823]]}, "relaxed_by_dft_angstrom": {"symbols": ["Mo", "Mo", "Mo", "Mo", "Mo", "Mo", "Mo", "Mo", "Mo", "Mo", "Mo", "Mo", "Mo", "Mo", "Mo", "Mo", "Mo", "Mo", "Mo", "Mo", "Mo", "Mo", "Mo", "Mo", "Mo", "Mo", "Mo", "Mo", "Mo", "Mo", "Mo", "Mo", "Mo", "Mo", "Mo", "Mo", "Mo", "Mo", "Mo", "Mo", "Mo", "Mo", "Mo", "Mo", "Mo", "Mo", "Mo", "Mo", "Mo", "Mo", "Mo", "Mo", "Mo", "Mo", "Mo", "Mo", "Mo", "Mo", "Mo", "Mo", "Mo", "Mo", "Mo", "Mo", "Mo", "Mo", "Mo", "Mo", "Mo", "Mo", "Mo", "Mo", "Mo", "Mo", "Mo", "Mo", "Mo", "Mo", "Mo", "Mo", "Mo", "Mo", "Mo", "Mo", "Mo", "Mo", "Mo", "Mo", "Mo", "Mo", "Mo", "Mo", "Mo", "Mo", "Mo", "Mo"], "cell": [[8.912657, 0.0, 0.0], [4.456328, 7.718587, 0.0], [-1.931076, 0.771859, 22.430559]], "positions": [[-0.900266, 1.562659, 17.299248], [1.403379, 2.722577, 18.505559], [3.626514, 4.017454, 19.21225], [-0.82319, 1.432791, 20.157596], [1.39836, 2.728034, 21.085466], [3.630454, 4.008203, 21.99138], [1.105607, 0.66361, 0.463664], [3.337702, 1.943779, 1.369579], [5.559251, 3.239023, 2.297448], [1.109548, 0.654359, 3.242795], [3.332682, 1.949237, 3.949485], [5.636327, 3.109155, 5.155797], [1.253321, 2.978602, 16.075356], [5.714002, 8.118224, 15.353528], [3.479322, 1.69687, 14.428457], [1.25583, 2.973703, 13.498294], [5.709014, 8.126909, 12.601157], [3.481327, 1.693572, 11.690782], [1.254734, 2.978241, 10.764262], [1.255211, 0.404198, 9.853887], [3.480231, 1.69811, 8.95675], [1.256739, 2.974943, 8.026587], [1.250223, 0.412883, 7.101516], [3.48274, 1.693211, 6.379689], [1.327898, 5.421952, 17.299248], [3.631543, 6.58187, 18.505559], [5.854678, 7.876748, 19.21225], [1.404974, 5.292084, 20.157596], [3.626524, 6.587328, 21.085466], [5.858618, 7.867497, 21.99138], [3.333771, 4.522904, 0.463664], [5.565866, 5.803073, 1.369579], [7.787415, 7.098316, 2.297448], [3.337712, 4.513653, 3.242795], [5.560846, 5.80853, 3.949485], [7.864491, 6.968448, 5.155797], [3.481485, 6.837896, 16.075356], [3.485838, 4.258931, 15.353528], [5.707486, 5.556164, 14.428457], [3.483994, 6.832996, 13.498294], [3.48085, 4.267615, 12.601157], [5.709491, 5.552866, 11.690782], [3.482898, 6.837535, 10.764262], [3.483375, 4.263492, 9.853887], [5.708395, 5.557404, 8.95675], [3.484903, 6.834237, 8.026587], [3.478387, 4.272176, 7.101516], [5.710904, 5.552505, 6.379689], [3.556062, 1.562659, 17.299248], [5.859707, 2.722577, 18.505559], [8.082842, 4.017454, 19.21225], [3.633139, 1.432791, 20.157596], [5.854688, 2.728034, 21.085466], [8.086783, 4.008203, 21.99138], [5.561936, 0.66361, 0.463664], [7.79403, 1.943779, 1.369579], [10.01558, 3.239023, 2.297448], [5.565876, 0.654359, 3.242795], [7.789011, 1.949237, 3.949485], [10.092656, 3.109155, 5.155797], [5.70965, 2.978602, 16.075356], [10.17033, 8.118224, 15.353528], [7.935651, 1.69687, 14.428457], [5.712159, 2.973703, 13.498294], [10.165342, 8.126909, 12.601157], [7.937656, 1.693572, 11.690782], [5.711063, 2.978241, 10.764262], [5.71154, 0.404198, 9.853887], [7.936559, 1.69811, 8.95675], [5.713068, 2.974943, 8.026587], [5.706552, 0.412883, 7.101516], [7.939069, 1.693211, 6.379689], [5.784226, 5.421952, 17.299248], [8.087871, 6.58187, 18.505559], [10.311006, 7.876748, 19.21225], [5.861303, 5.292084, 20.157596], [8.082852, 6.587328, 21.085466], [10.314947, 7.867497, 21.99138], [7.7901, 4.522904, 0.463664], [10.022194, 5.803073, 1.369579], [12.243744, 7.098316, 2.297448], [7.79404, 4.513653, 3.242795], [10.017175, 5.80853, 3.949485], [12.32082, 6.968448, 5.155797], [7.937814, 6.837896, 16.075356], [7.942166, 4.258931, 15.353528], [10.163815, 5.556164, 14.428457], [7.940323, 6.832996, 13.498294], [7.937178, 4.267615, 12.601157], [10.16582, 5.552866, 11.690782], [7.939227, 6.837535, 10.764262], [7.939704, 4.263492, 9.853887], [10.164723, 5.557404, 8.95675], [7.941232, 6.834237, 8.026587], [7.934716, 4.272176, 7.101516], [10.167233, 5.552505, 6.379689]]}}, {"cell": "Σ3(111) tilt boundary with one B", "site": "interstitial, 11 neighbours at 2.13–2.92 Å and the next at 3.84", "energy_from_the_grain_eV": -2.785, "k_mesh": [5, 5, 2], "energy_eV": -477029.0899926175, "stress_GPa": [[1.9708, 0.0073, 0.1748], [0.0073, 1.9559, -0.3198], [0.1748, -0.3198, -0.4389]], "total_site_moment_bohr_magnetons": 0.0, "start_made_by": "relaxation in the learned potential PET-OMat", "start_angstrom": {"symbols": ["Mo", "Mo", "Mo", "Mo", "Mo", "Mo", "Mo", "Mo", "Mo", "Mo", "Mo", "Mo", "Mo", "Mo", "Mo", "Mo", "Mo", "Mo", "Mo", "Mo", "Mo", "Mo", "Mo", "Mo", "Mo", "Mo", "Mo", "Mo", "Mo", "Mo", "Mo", "Mo", "Mo", "Mo", "Mo", "Mo", "Mo", "Mo", "Mo", "Mo", "Mo", "Mo", "Mo", "Mo", "Mo", "Mo", "Mo", "Mo", "Mo", "Mo", "Mo", "Mo", "Mo", "Mo", "Mo", "Mo", "Mo", "Mo", "Mo", "Mo", "Mo", "Mo", "Mo", "Mo", "Mo", "Mo", "Mo", "Mo", "Mo", "Mo", "Mo", "Mo", "Mo", "Mo", "Mo", "Mo", "Mo", "Mo", "Mo", "Mo", "Mo", "Mo", "Mo", "Mo", "Mo", "Mo", "Mo", "Mo", "Mo", "Mo", "Mo", "Mo", "Mo", "Mo", "Mo", "Mo", "B"], "cell": [[8.912657, 0.0, 0.0], [4.456328, 7.718587, 0.0], [-1.931076, 0.771859, 22.430559]], "positions": [[-0.902449, 1.577809, 17.315978], [1.416568, 2.711358, 18.514875], [3.64113, 4.00715, 19.214402], [-0.807964, 1.419224, 20.165004], [1.413614, 2.702594, 21.086767], [3.650537, 3.990102, 21.986827], [1.124466, 0.64398, 0.471558], [3.354514, 1.912426, 1.363488], [5.598656, 3.207171, 2.26575], [1.129437, 0.634422, 3.271465], [3.356399, 1.950145, 3.951943], [5.577015, 3.159518, 5.163514], [1.234766, 3.021566, 16.09752], [5.697344, 8.161648, 15.383252], [3.460766, 1.742476, 14.458484], [1.235976, 3.019624, 13.527765], [5.689248, 8.17462, 12.632633], [3.460539, 1.733265, 11.728819], [1.22904, 3.026689, 10.804171], [1.236925, 0.455368, 9.887218], [3.457789, 1.739075, 8.99624], [1.215151, 3.020542, 8.085655], [1.229848, 0.46714, 7.121855], [3.454702, 1.766728, 6.405002], [1.325394, 5.43771, 17.313415], [3.645141, 6.571747, 18.51454], [5.868393, 7.86692, 19.212796], [1.41972, 5.279128, 20.158551], [3.651506, 6.578904, 21.086757], [5.875199, 7.850901, 21.995779], [3.34961, 4.507716, 0.392369], [5.593113, 5.792412, 1.365974], [7.80503, 7.079194, 2.328132], [3.356896, 4.493061, 3.072974], [5.564973, 5.770388, 3.956638], [7.858494, 6.985382, 5.174366], [3.463925, 6.881889, 16.09715], [3.469408, 4.301898, 15.388265], [5.688745, 5.601154, 14.458197], [3.464823, 6.87985, 13.52795], [3.461052, 4.315054, 12.636601], [5.696778, 5.606286, 11.72831], [3.461159, 6.892371, 10.805065], [3.461884, 4.312857, 9.960676], [5.69642, 5.614876, 8.996651], [3.460149, 6.910045, 8.096272], [3.453541, 4.328867, 7.305191], [5.664268, 5.604599, 6.408878], [3.554784, 1.577249, 17.316446], [5.873452, 2.711621, 18.516812], [8.096031, 4.007196, 19.215001], [3.648221, 1.419362, 20.164465], [5.87032, 2.713579, 21.093192], [8.100086, 3.990081, 21.987907], [5.578208, 0.642545, 0.469551], [7.812297, 1.925461, 1.375993], [10.016873, 3.208749, 2.276419], [5.585369, 0.634594, 3.265831], [7.806997, 1.935532, 3.964416], [10.148132, 3.15908, 5.173777], [5.692499, 3.021134, 16.099086], [10.153647, 8.161936, 15.38281], [7.916911, 1.742418, 14.456915], [5.693498, 3.019587, 13.528021], [10.145243, 8.174828, 12.632406], [7.916666, 1.742856, 11.721743], [5.693559, 3.026602, 10.803394], [5.684857, 0.456774, 9.885835], [7.913469, 1.751254, 8.986765], [5.706163, 3.020302, 8.077245], [5.681655, 0.468475, 7.116886], [7.918157, 1.742791, 6.402065], [5.782873, 5.436519, 17.31638], [8.100196, 6.572218, 18.514588], [10.324967, 7.867473, 19.215642], [5.876488, 5.278906, 20.163729], [8.088501, 6.579014, 21.086989], [10.331687, 7.855728, 21.989503], [7.808992, 4.508805, 0.467308], [10.029697, 5.791786, 1.367945], [12.262667, 7.098682, 2.2865], [7.813818, 4.497371, 3.258882], [10.047822, 5.777192, 3.962021], [12.31835, 6.915052, 5.1874], [7.919785, 6.880946, 16.09718], [7.924893, 4.30178, 15.382727], [10.1453, 5.601512, 14.458253], [7.921129, 6.879042, 13.527931], [7.917132, 4.315235, 12.63206], [10.1367, 5.606522, 11.728427], [7.917343, 6.887831, 10.797759], [7.916185, 4.318243, 9.883566], [10.130184, 5.616033, 8.999458], [7.917389, 6.888277, 8.033963], [7.910727, 4.327986, 7.110671], [10.160926, 5.602749, 6.413319], [3.417634, 4.413629, 5.18406]]}, "relaxed_by_dft_angstrom": {"symbols": ["Mo", "Mo", "Mo", "Mo", "Mo", "Mo", "Mo", "Mo", "Mo", "Mo", "Mo", "Mo", "Mo", "Mo", "Mo", "Mo", "Mo", "Mo", "Mo", "Mo", "Mo", "Mo", "Mo", "Mo", "Mo", "Mo", "Mo", "Mo", "Mo", "Mo", "Mo", "Mo", "Mo", "Mo", "Mo", "Mo", "Mo", "Mo", "Mo", "Mo", "Mo", "Mo", "Mo", "Mo", "Mo", "Mo", "Mo", "Mo", "Mo", "Mo", "Mo", "Mo", "Mo", "Mo", "Mo", "Mo", "Mo", "Mo", "Mo", "Mo", "Mo", "Mo", "Mo", "Mo", "Mo", "Mo", "Mo", "Mo", "Mo", "Mo", "Mo", "Mo", "Mo", "Mo", "Mo", "Mo", "Mo", "Mo", "Mo", "Mo", "Mo", "Mo", "Mo", "Mo", "Mo", "Mo", "Mo", "Mo", "Mo", "Mo", "Mo", "Mo", "Mo", "Mo", "Mo", "Mo", "B"], "cell": [[8.912657, 0.0, 0.0], [4.456328, 7.718587, 0.0], [-1.931076, 0.771859, 22.430559]], "positions": [[-0.902256, 1.578357, 17.315686], [1.419944, 2.70524, 18.511223], [3.645677, 4.001396, 19.209786], [-0.805309, 1.413362, 20.154992], [1.416664, 2.700767, 21.084434], [3.652056, 3.984318, 21.979468], [1.128831, 0.63689, 0.468019], [3.356479, 1.90831, 1.359245], [5.605124, 3.197598, 2.265534], [1.126781, 0.629483, 3.266623], [3.365272, 1.940895, 3.948684], [5.584796, 3.15561, 5.150586], [1.231473, 3.023706, 16.097617], [5.696586, 8.164461, 15.391691], [3.459438, 1.745497, 14.463429], [1.23461, 3.022405, 13.530654], [5.688377, 8.178068, 12.638556], [3.45795, 1.738945, 11.730657], [1.227116, 3.032157, 10.812626], [1.233708, 0.461159, 9.892188], [3.45446, 1.741163, 9.006719], [1.207866, 3.027265, 8.087778], [1.218936, 0.477097, 7.132652], [3.446178, 1.768822, 6.402523], [1.324439, 5.439643, 17.314571], [3.6485, 6.565289, 18.509742], [5.870311, 7.862022, 19.205034], [1.42194, 5.273438, 20.145479], [3.651767, 6.570964, 21.084239], [5.877252, 7.846009, 21.990353], [3.353457, 4.500641, 0.396782], [5.597142, 5.7893, 1.357341], [7.810447, 7.070457, 2.334363], [3.358583, 4.492464, 3.050258], [5.576105, 5.757774, 3.955156], [7.861627, 6.985911, 5.177133], [3.462029, 6.885937, 16.096265], [3.468874, 4.304324, 15.398328], [5.688055, 5.604915, 14.461976], [3.463698, 6.883267, 13.530081], [3.458395, 4.319099, 12.643418], [5.692809, 5.610057, 11.730687], [3.457911, 6.896617, 10.813823], [3.458211, 4.31893, 9.960752], [5.692581, 5.619028, 9.006069], [3.455703, 6.923479, 8.09898], [3.452986, 4.329591, 7.314745], [5.65975, 5.619928, 6.411634], [3.555242, 1.578507, 17.314558], [5.875541, 2.704808, 18.513664], [8.097434, 4.000559, 19.208022], [3.650686, 1.413782, 20.15632], [5.873143, 2.708292, 21.091514], [8.105221, 3.984156, 21.97976], [5.580477, 0.635318, 0.465659], [7.814808, 1.918708, 1.370912], [10.020497, 3.199286, 2.276508], [5.59418, 0.626872, 3.25634], [7.815806, 1.920634, 3.959642], [10.13997, 3.157049, 5.17516], [5.693425, 3.023707, 16.098241], [10.152856, 8.164627, 15.390116], [7.915803, 1.745413, 14.459768], [5.692315, 3.022635, 13.531517], [10.141332, 8.178715, 12.637519], [7.914315, 1.747433, 11.722998], [5.688157, 3.032403, 10.810864], [5.680307, 0.46192, 9.890711], [7.909551, 1.756259, 8.993938], [5.70116, 3.028279, 8.080506], [5.680305, 0.479799, 7.122657], [7.909393, 1.759432, 6.409137], [5.783533, 5.438747, 17.313189], [8.099501, 6.567733, 18.512892], [10.328092, 7.86481, 19.208847], [5.878498, 5.27264, 20.156488], [8.093852, 6.570933, 21.084514], [10.335153, 7.845612, 21.979685], [7.812285, 4.502565, 0.464605], [10.027772, 5.78944, 1.355679], [12.267512, 7.090736, 2.284738], [7.818387, 4.485115, 3.245548], [10.051152, 5.766543, 3.964131], [12.318178, 6.929727, 5.200109], [7.920166, 6.882715, 16.099053], [7.924717, 4.305336, 15.389958], [10.14353, 5.604618, 14.461209], [7.919606, 6.882401, 13.531956], [7.914404, 4.320327, 12.636892], [10.136407, 5.609989, 11.730756], [7.914977, 6.892056, 10.800013], [7.912569, 4.325048, 9.888406], [10.130211, 5.618418, 9.004476], [7.911621, 6.896579, 8.028791], [7.90441, 4.328699, 7.113943], [10.156641, 5.614204, 6.419509], [3.419688, 4.424746, 5.180928]]}}, {"cell": "Σ3(111) tilt boundary with one B", "site": "in place of one Mo, 0.4 Å from site 1, with like sites only 2.45 Å apart, 9 neighbours at 2.32–2.75 Å and the next at 3.13", "energy_from_the_grain_eV": -2.118, "k_mesh": [5, 5, 2], "energy_eV": -472060.76431370294, "stress_GPa": [[4.0083, -0.0121, 0.1437], [-0.0121, 3.1826, 0.0528], [0.1437, 0.0528, 3.4868]], "total_site_moment_bohr_magnetons": 0.0, "start_made_by": "relaxation in the learned potential PET-OMat", "start_angstrom": {"symbols": ["Mo", "Mo", "Mo", "Mo", "Mo", "Mo", "Mo", "Mo", "Mo", "Mo", "Mo", "Mo", "Mo", "Mo", "Mo", "Mo", "Mo", "Mo", "Mo", "Mo", "Mo", "Mo", "Mo", "Mo", "Mo", "Mo", "Mo", "Mo", "Mo", "Mo", "Mo", "Mo", "Mo", "Mo", "Mo", "Mo", "Mo", "Mo", "Mo", "Mo", "Mo", "Mo", "Mo", "Mo", "Mo", "Mo", "Mo", "Mo", "Mo", "Mo", "Mo", "Mo", "Mo", "Mo", "Mo", "Mo", "Mo", "Mo", "Mo", "Mo", "Mo", "Mo", "Mo", "Mo", "Mo", "Mo", "Mo", "Mo", "Mo", "Mo", "Mo", "Mo", "Mo", "Mo", "Mo", "Mo", "Mo", "Mo", "Mo", "Mo", "Mo", "Mo", "B", "Mo", "Mo", "Mo", "Mo", "Mo", "Mo", "Mo", "Mo", "Mo", "Mo", "Mo", "Mo", "Mo"], "cell": [[8.912657, 0.0, 0.0], [4.456328, 7.718587, 0.0], [-1.931076, 0.771859, 22.430559]], "positions": [[-0.893352, 1.572612, 17.317795], [1.456051, 2.801737, 18.534958], [3.680101, 4.092918, 19.252235], [-0.767394, 1.509828, 20.204486], [1.451438, 2.80359, 21.133597], [3.687512, 4.085853, 22.041346], [1.163163, 0.729106, 0.543031], [3.398513, 2.033305, 1.42454], [5.619895, 3.3296, 2.347022], [1.169039, 0.701244, 3.293716], [3.41289, 2.03161, 3.97168], [5.639894, 3.127071, 5.157258], [1.210776, 2.920291, 16.086538], [5.670403, 8.059984, 15.343252], [3.433972, 1.637055, 14.418593], [1.211524, 2.91893, 13.485262], [5.662961, 8.065954, 12.579925], [3.433745, 1.633138, 11.667573], [1.207912, 2.928527, 10.730209], [1.206836, 0.344753, 9.81281], [3.431373, 1.647532, 8.930673], [1.207218, 2.953884, 7.970296], [1.203106, 0.352536, 7.072919], [3.446542, 1.604076, 6.368317], [1.334007, 5.433412, 17.314127], [3.684641, 6.658971, 18.536825], [5.909163, 7.951355, 19.260123], [1.45957, 5.370227, 20.208571], [3.681158, 6.662906, 21.13382], [5.920156, 7.942213, 22.051606], [3.385052, 4.599492, 0.529678], [5.622402, 5.855435, 1.426968], [7.898147, 7.151496, 2.373118], [3.244247, 4.643039, 3.435115], [5.619343, 5.857785, 3.948995], [7.953859, 6.941128, 5.119259], [3.439498, 6.780465, 16.086874], [3.442481, 4.200328, 15.350185], [5.662228, 5.494606, 14.418371], [3.437259, 6.772403, 13.486772], [3.434315, 4.209397, 12.578242], [5.662902, 5.495141, 11.664509], [3.429223, 6.773348, 10.724935], [3.430343, 4.207124, 9.81601], [5.660646, 5.491436, 8.921203], [3.403998, 6.746518, 7.962651], [3.391686, 4.228757, 6.996229], [5.665807, 5.514145, 6.355123], [3.561741, 1.572664, 17.314538], [5.914166, 2.801563, 18.535994], [8.136421, 4.093602, 19.257276], [3.68889, 1.509722, 20.202156], [5.911635, 2.803382, 21.133778], [8.1435, 4.088319, 22.048746], [5.619345, 0.746812, 0.521936], [7.84734, 2.033708, 1.425279], [10.074596, 3.324426, 2.369111], [5.623782, 0.702337, 3.331881], [7.82763, 2.032589, 3.972799], [10.096776, 2.969011, 5.199762], [5.666488, 2.920874, 16.087851], [10.127814, 8.059815, 15.347394], [7.890275, 1.637043, 14.419256], [5.667466, 2.916226, 13.489162], [10.119642, 8.064954, 12.580936], [7.892377, 1.632966, 11.66842], [5.663901, 2.919848, 10.739398], [5.664179, 0.339872, 9.821906], [7.890963, 1.646965, 8.931809], [5.662823, 2.929027, 7.996463], [5.65959, 0.337465, 7.081797], [7.876373, 1.607021, 6.369333], [5.790688, 5.433967, 17.313274], [8.140587, 6.658615, 18.531756], [10.363448, 7.951416, 19.259283], [5.91823, 5.370214, 20.209039], [8.137776, 6.663559, 21.131117], [10.366444, 7.942325, 22.051809], [7.853583, 4.599434, 0.530373], [10.079051, 5.871943, 1.470158], [12.249927, 7.15158, 2.3752], [8.004133, 4.647614, 3.442831], [10.087299, 6.143582, 3.752011], [12.251083, 6.945466, 5.117695], [7.895212, 6.780582, 16.08413], [7.899096, 4.199655, 15.349774], [10.118657, 5.494487, 14.420066], [7.898268, 6.772568, 13.485638], [7.891895, 4.209171, 12.578419], [10.119536, 5.493823, 11.654497], [7.898599, 6.773721, 10.725281], [7.897018, 4.206581, 9.817542], [10.116778, 5.492239, 8.850721], [7.92199, 6.747911, 7.966611], [7.92397, 4.227576, 7.002104], [10.11001, 5.532717, 5.957272]]}, "relaxed_by_dft_angstrom": {"symbols": ["Mo", "Mo", "Mo", "Mo", "Mo", "Mo", "Mo", "Mo", "Mo", "Mo", "Mo", "Mo", "Mo", "Mo", "Mo", "Mo", "Mo", "Mo", "Mo", "Mo", "Mo", "Mo", "Mo", "Mo", "Mo", "Mo", "Mo", "Mo", "Mo", "Mo", "Mo", "Mo", "Mo", "Mo", "Mo", "Mo", "Mo", "Mo", "Mo", "Mo", "Mo", "Mo", "Mo", "Mo", "Mo", "Mo", "Mo", "Mo", "Mo", "Mo", "Mo", "Mo", "Mo", "Mo", "Mo", "Mo", "Mo", "Mo", "Mo", "Mo", "Mo", "Mo", "Mo", "Mo", "Mo", "Mo", "Mo", "Mo", "Mo", "Mo", "Mo", "Mo", "Mo", "Mo", "Mo", "Mo", "Mo", "Mo", "Mo", "Mo", "Mo", "Mo", "B", "Mo", "Mo", "Mo", "Mo", "Mo", "Mo", "Mo", "Mo", "Mo", "Mo", "Mo", "Mo", "Mo"], "cell": [[8.912657, 0.0, 0.0], [4.456328, 7.718587, 0.0], [-1.931076, 0.771859, 22.430559]], "positions": [[-0.895418, 1.571867, 17.309278], [1.445795, 2.808617, 18.54051], [3.671278, 4.095129, 19.266251], [-0.774908, 1.519533, 20.210302], [1.442217, 2.811298, 21.138407], [3.681456, 4.097913, 22.047254], [1.157962, 0.740356, 0.555091], [3.379642, 2.046243, 1.428873], [5.613901, 3.341227, 2.325676], [1.159944, 0.712699, 3.327515], [3.40912, 2.056896, 3.984573], [5.639405, 3.126087, 5.139939], [1.21886, 2.909363, 16.090232], [5.679595, 8.054677, 15.338761], [3.439277, 1.629293, 14.414535], [1.218909, 2.911789, 13.484657], [5.667663, 8.056553, 12.579354], [3.439758, 1.621209, 11.664776], [1.211524, 2.917495, 10.733811], [1.210399, 0.332319, 9.813131], [3.429752, 1.639333, 8.931132], [1.211711, 2.938304, 7.966275], [1.20915, 0.333513, 7.069268], [3.448784, 1.577833, 6.371787], [1.332097, 5.431277, 17.309342], [3.676225, 6.667939, 18.539428], [5.897952, 7.957626, 19.268402], [1.453438, 5.38261, 20.203679], [3.673333, 6.670424, 21.133868], [5.911682, 7.957632, 22.047328], [3.37754, 4.61568, 0.519703], [5.615958, 5.877853, 1.429363], [7.900715, 7.167462, 2.393038], [3.255546, 4.654604, 3.412203], [5.613088, 5.86887, 3.963714], [7.969819, 6.934403, 5.130779], [3.448077, 6.772261, 16.087076], [3.4521, 4.195899, 15.348156], [5.668746, 5.484469, 14.413593], [3.446364, 6.765956, 13.485959], [3.440589, 4.200043, 12.57833], [5.667989, 5.484144, 11.665494], [3.43215, 6.767339, 10.728438], [3.431676, 4.193913, 9.82095], [5.665495, 5.48428, 8.921013], [3.40905, 6.727802, 7.962055], [3.412628, 4.211757, 6.98071], [5.67251, 5.506395, 6.363563], [3.562391, 1.573064, 17.310105], [5.90633, 2.810482, 18.538573], [8.126319, 4.09851, 19.266463], [3.681925, 1.520475, 20.197884], [5.906957, 2.810264, 21.138075], [8.138896, 4.098897, 22.046059], [5.612861, 0.758243, 0.511163], [7.850463, 2.047299, 1.429013], [10.06932, 3.340208, 2.386768], [5.613361, 0.741248, 3.308204], [7.823567, 2.055745, 3.982488], [10.099134, 2.995793, 5.211341], [5.675835, 2.90901, 16.085917], [10.137269, 8.054718, 15.339574], [7.899543, 1.628884, 14.414378], [5.674666, 2.911493, 13.48582], [10.125004, 8.058751, 12.584208], [7.895592, 1.621065, 11.665491], [5.667725, 2.91046, 10.733975], [5.667925, 0.324854, 9.819629], [7.903233, 1.638703, 8.932065], [5.665797, 2.909831, 7.997706], [5.667245, 0.336349, 7.091302], [7.885213, 1.583135, 6.370212], [5.791859, 5.431922, 17.315359], [8.131672, 6.668839, 18.52764], [10.356781, 7.958301, 19.265839], [5.910197, 5.382568, 20.205222], [8.130463, 6.674242, 21.120319], [10.364044, 7.95709, 22.048552], [7.848719, 4.616225, 0.520434], [10.068994, 5.887058, 1.431631], [12.236491, 7.167512, 2.390883], [7.975344, 4.658786, 3.426138], [10.086724, 6.166407, 3.733314], [12.235718, 6.938654, 5.127178], [7.902957, 6.772273, 16.079198], [7.908832, 4.193664, 15.346513], [10.12619, 5.483658, 14.414822], [7.904085, 6.766382, 13.483214], [7.895058, 4.199645, 12.578566], [10.124622, 5.485764, 11.656656], [7.903538, 6.766797, 10.729566], [7.903438, 4.193329, 9.821854], [10.122983, 5.472885, 8.867409], [7.924374, 6.729396, 7.967546], [7.916522, 4.209308, 6.99112], [10.110519, 5.518843, 5.977962]]}}, {"cell": "clean Σ5(310) tilt boundary", "k_mesh": [4, 3, 2], "energy_eV": -536478.7036538422, "stress_GPa": [[3.341, 0.0, -0.0], [0.0, 1.9473, -0.0], [-0.0, -0.0, 0.4191]], "total_site_moment_bohr_magnetons": 0.0, "start_made_by": "relaxation in the learned potential PET-OMat", "start_angstrom": {"symbols": ["Mo", "Mo", "Mo", "Mo", "Mo", "Mo", "Mo", "Mo", "Mo", "Mo", "Mo", "Mo", "Mo", "Mo", "Mo", "Mo", "Mo", "Mo", "Mo", "Mo", "Mo", "Mo", "Mo", "Mo", "Mo", "Mo", "Mo", "Mo", "Mo", "Mo", "Mo", "Mo", "Mo", "Mo", "Mo", "Mo", "Mo", "Mo", "Mo", "Mo", "Mo", "Mo", "Mo", "Mo", "Mo", "Mo", "Mo", "Mo", "Mo", "Mo", "Mo", "Mo", "Mo", "Mo", "Mo", "Mo", "Mo", "Mo", "Mo", "Mo", "Mo", "Mo", "Mo", "Mo", "Mo", "Mo", "Mo", "Mo", "Mo", "Mo", "Mo", "Mo", "Mo", "Mo", "Mo", "Mo", "Mo", "Mo", "Mo", "Mo", "Mo", "Mo", "Mo", "Mo", "Mo", "Mo", "Mo", "Mo", "Mo", "Mo", "Mo", "Mo", "Mo", "Mo", "Mo", "Mo", "Mo", "Mo", "Mo", "Mo", "Mo", "Mo", "Mo", "Mo", "Mo", "Mo", "Mo", "Mo"], "cell": [[9.4533, 0.0, 0.0], [0.0, 9.964653, 0.0], [0.0, 0.0, 18.447028]], "positions": [[1.595761, 3.231498, 14.533209], [3.253524, 1.236072, 15.439747], [3.229547, 4.246029, 16.446156], [1.664673, 2.236497, 17.459469], [0.089123, 0.262707, 18.42249], [3.229547, 3.235501, 0.988775], [1.677974, 1.263132, 1.995184], [1.595761, 4.250032, 2.901722], [3.5426, 2.213315, 4.105708], [1.96705, 0.285889, 13.329222], [2.338338, 3.231498, 12.125236], [0.680576, 1.236072, 11.218698], [3.855652, 4.246029, 10.212289], [2.269427, 2.236497, 9.198976], [0.693877, 0.262707, 8.235955], [3.855652, 3.235501, 7.222642], [2.256126, 1.263132, 6.216233], [2.338338, 4.250032, 5.309695], [3.171311, 8.213825, 14.533209], [4.829074, 6.218399, 15.439747], [4.805097, 9.228356, 16.446156], [3.240223, 7.218823, 17.459469], [1.664673, 5.245033, 18.42249], [4.805097, 8.217828, 0.988775], [3.253524, 6.245458, 1.995184], [3.171311, 9.232358, 2.901722], [5.11815, 7.195641, 4.105708], [3.5426, 5.268216, 13.329222], [3.913888, 8.213825, 12.125236], [2.256126, 6.218399, 11.218698], [5.431202, 9.228356, 10.212289], [3.844977, 7.218823, 9.198976], [2.269427, 5.245033, 8.235955], [5.431202, 8.217828, 7.222642], [3.831676, 6.245458, 6.216233], [3.913888, 9.232358, 5.309695], [4.746861, 3.231498, 14.533209], [6.404624, 1.236072, 15.439747], [6.380647, 4.246029, 16.446156], [4.815773, 2.236497, 17.459469], [3.240223, 0.262707, 18.42249], [6.380647, 3.235501, 0.988775], [4.829074, 1.263132, 1.995184], [4.746861, 4.250032, 2.901722], [6.6937, 2.213315, 4.105708], [5.11815, 0.285889, 13.329222], [5.489438, 3.231498, 12.125236], [3.831676, 1.236072, 11.218698], [7.006752, 4.246029, 10.212289], [5.420527, 2.236497, 9.198976], [3.844977, 0.262707, 8.235955], [7.006752, 3.235501, 7.222642], [5.407226, 1.263132, 6.216233], [5.489438, 4.250032, 5.309695], [6.322411, 8.213825, 14.533209], [7.980174, 6.218399, 15.439747], [7.956197, 9.228356, 16.446156], [6.391323, 7.218823, 17.459469], [4.815773, 5.245033, 18.42249], [7.956197, 8.217828, 0.988775], [6.404624, 6.245458, 1.995184], [6.322411, 9.232358, 2.901722], [8.26925, 7.195641, 4.105708], [6.6937, 5.268216, 13.329222], [7.064988, 8.213825, 12.125236], [5.407226, 6.218399, 11.218698], [8.582302, 9.228356, 10.212289], [6.996077, 7.218823, 9.198976], [5.420527, 5.245033, 8.235955], [8.582302, 8.217828, 7.222642], [6.982776, 6.245458, 6.216233], [7.064988, 9.232358, 5.309695], [7.897961, 3.231498, 14.533209], [0.102424, 1.236072, 15.439747], [0.078447, 4.246029, 16.446156], [7.966873, 2.236497, 17.459469], [6.391323, 0.262707, 18.42249], [0.078447, 3.235501, 0.988775], [7.980174, 1.263132, 1.995184], [7.897961, 4.250032, 2.901722], [0.3915, 2.213315, 4.105708], [8.26925, 0.285889, 13.329222], [8.640538, 3.231498, 12.125236], [6.982776, 1.236072, 11.218698], [0.704552, 4.246029, 10.212289], [8.571627, 2.236497, 9.198976], [6.996077, 0.262707, 8.235955], [0.704552, 3.235501, 7.222642], [8.558326, 1.263132, 6.216233], [8.640538, 4.250032, 5.309695], [0.020211, 8.213825, 14.533209], [1.677974, 6.218399, 15.439747], [1.653997, 9.228356, 16.446156], [0.089123, 7.218823, 17.459469], [7.966873, 5.245033, 18.42249], [1.653997, 8.217828, 0.988775], [0.102424, 6.245458, 1.995184], [0.020211, 9.232358, 2.901722], [1.96705, 7.195641, 4.105708], [0.3915, 5.268216, 13.329222], [0.762788, 8.213825, 12.125236], [8.558326, 6.218399, 11.218698], [2.280102, 9.228356, 10.212289], [0.693877, 7.218823, 9.198976], [8.571627, 5.245033, 8.235955], [2.280102, 8.217828, 7.222642], [0.680576, 6.245458, 6.216233], [0.762788, 9.232358, 5.309695]]}, "relaxed_by_dft_angstrom": {"symbols": ["Mo", "Mo", "Mo", "Mo", "Mo", "Mo", "Mo", "Mo", "Mo", "Mo", "Mo", "Mo", "Mo", "Mo", "Mo", "Mo", "Mo", "Mo", "Mo", "Mo", "Mo", "Mo", "Mo", "Mo", "Mo", "Mo", "Mo", "Mo", "Mo", "Mo", "Mo", "Mo", "Mo", "Mo", "Mo", "Mo", "Mo", "Mo", "Mo", "Mo", "Mo", "Mo", "Mo", "Mo", "Mo", "Mo", "Mo", "Mo", "Mo", "Mo", "Mo", "Mo", "Mo", "Mo", "Mo", "Mo", "Mo", "Mo", "Mo", "Mo", "Mo", "Mo", "Mo", "Mo", "Mo", "Mo", "Mo", "Mo", "Mo", "Mo", "Mo", "Mo", "Mo", "Mo", "Mo", "Mo", "Mo", "Mo", "Mo", "Mo", "Mo", "Mo", "Mo", "Mo", "Mo", "Mo", "Mo", "Mo", "Mo", "Mo", "Mo", "Mo", "Mo", "Mo", "Mo", "Mo", "Mo", "Mo", "Mo", "Mo", "Mo", "Mo", "Mo", "Mo", "Mo", "Mo", "Mo", "Mo"], "cell": [[9.4533, 0.0, 0.0], [0.0, 9.964653, 0.0], [0.0, 0.0, 18.447028]], "positions": [[1.545399, 3.231397, 14.525687], [3.215386, 1.236383, 15.444027], [3.210681, 4.246553, 16.451432], [1.638104, 2.239576, 17.453276], [0.062554, 0.259628, 18.428683], [3.210681, 3.234977, 0.983498], [1.639836, 1.262821, 1.990903], [1.545399, 4.250133, 2.909244], [3.5426, 2.216938, 4.105708], [1.96705, 0.282266, 13.329222], [2.388701, 3.231397, 12.132758], [0.718713, 1.236383, 11.214417], [3.874518, 4.246553, 10.207012], [2.295996, 2.239576, 9.205169], [0.720446, 0.259628, 8.229762], [3.874518, 3.234977, 7.227918], [2.294263, 1.262821, 6.220513], [2.388701, 4.250133, 5.302173], [3.120949, 8.213724, 14.525687], [4.790936, 6.218709, 15.444027], [4.786231, 9.22888, 16.451432], [3.213654, 7.221902, 17.453276], [1.638104, 5.241955, 18.428683], [4.786231, 8.217304, 0.983498], [3.215386, 6.245147, 1.990903], [3.120949, 9.23246, 2.909244], [5.11815, 7.199264, 4.105708], [3.5426, 5.264593, 13.329222], [3.964251, 8.213724, 12.132758], [2.294263, 6.218709, 11.214417], [5.450068, 9.22888, 10.207012], [3.871546, 7.221902, 9.205169], [2.295996, 5.241955, 8.229762], [5.450068, 8.217304, 7.227918], [3.869813, 6.245147, 6.220513], [3.964251, 9.23246, 5.302173], [4.696499, 3.231397, 14.525687], [6.366486, 1.236383, 15.444027], [6.361781, 4.246553, 16.451432], [4.789204, 2.239576, 17.453276], [3.213654, 0.259628, 18.428683], [6.361781, 3.234977, 0.983498], [4.790936, 1.262821, 1.990903], [4.696499, 4.250133, 2.909244], [6.6937, 2.216938, 4.105708], [5.11815, 0.282266, 13.329222], [5.539801, 3.231397, 12.132758], [3.869813, 1.236383, 11.214417], [7.025618, 4.246553, 10.207012], [5.447096, 2.239576, 9.205169], [3.871546, 0.259628, 8.229762], [7.025618, 3.234977, 7.227918], [5.445363, 1.262821, 6.220513], [5.539801, 4.250133, 5.302173], [6.272049, 8.213724, 14.525687], [7.942036, 6.218709, 15.444027], [7.937331, 9.22888, 16.451432], [6.364754, 7.221902, 17.453276], [4.789204, 5.241955, 18.428683], [7.937331, 8.217304, 0.983498], [6.366486, 6.245147, 1.990903], [6.272049, 9.23246, 2.909244], [8.26925, 7.199264, 4.105708], [6.6937, 5.264593, 13.329222], [7.115351, 8.213724, 12.132758], [5.445363, 6.218709, 11.214417], [8.601168, 9.22888, 10.207012], [7.022646, 7.221902, 9.205169], [5.447096, 5.241955, 8.229762], [8.601168, 8.217304, 7.227918], [7.020913, 6.245147, 6.220513], [7.115351, 9.23246, 5.302173], [7.847599, 3.231397, 14.525687], [0.064286, 1.236383, 15.444027], [0.059581, 4.246553, 16.451432], [7.940304, 2.239576, 17.453276], [6.364754, 0.259628, 18.428683], [0.059581, 3.234977, 0.983498], [7.942036, 1.262821, 1.990903], [7.847599, 4.250133, 2.909244], [0.3915, 2.216938, 4.105708], [8.26925, 0.282266, 13.329222], [8.690901, 3.231397, 12.132758], [7.020913, 1.236383, 11.214417], [0.723418, 4.246553, 10.207012], [8.598196, 2.239576, 9.205169], [7.022646, 0.259628, 8.229762], [0.723418, 3.234977, 7.227918], [8.596463, 1.262821, 6.220513], [8.690901, 4.250133, 5.302173], [-0.030151, 8.213724, 14.525687], [1.639836, 6.218709, 15.444027], [1.635131, 9.22888, 16.451432], [0.062554, 7.221902, 17.453276], [7.940304, 5.241955, 18.428683], [1.635131, 8.217304, 0.983498], [0.064286, 6.245147, 1.990903], [-0.030151, 9.23246, 2.909244], [1.96705, 7.199264, 4.105708], [0.3915, 5.264593, 13.329222], [0.813151, 8.213724, 12.132758], [8.596463, 6.218709, 11.214417], [2.298968, 9.22888, 10.207012], [0.720446, 7.221902, 9.205169], [8.598196, 5.241955, 8.229762], [2.298968, 8.217304, 7.227918], [0.718713, 6.245147, 6.220513], [0.813151, 9.23246, 5.302173]]}}, {"cell": "Σ5(310) tilt boundary with one B", "site": "interstitial, 8 neighbours at 2.25–2.49 Å and the next at 3.29", "energy_from_the_grain_eV": -3.349, "k_mesh": [4, 3, 2], "energy_eV": -536636.875800896, "stress_GPa": [[2.8257, -0.0, 0.6966], [-0.0, 1.7337, -0.0], [0.6966, -0.0, -0.5548]], "total_site_moment_bohr_magnetons": 0.0, "start_made_by": "relaxation in the learned potential PET-OMat", "start_angstrom": {"symbols": ["Mo", "Mo", "Mo", "Mo", "Mo", "Mo", "Mo", "Mo", "Mo", "Mo", "Mo", "Mo", "Mo", "Mo", "Mo", "Mo", "Mo", "Mo", "Mo", "Mo", "Mo", "Mo", "Mo", "Mo", "Mo", "Mo", "Mo", "Mo", "Mo", "Mo", "Mo", "Mo", "Mo", "Mo", "Mo", "Mo", "Mo", "Mo", "Mo", "Mo", "Mo", "Mo", "Mo", "Mo", "Mo", "Mo", "Mo", "Mo", "Mo", "Mo", "Mo", "Mo", "Mo", "Mo", "Mo", "Mo", "Mo", "Mo", "Mo", "Mo", "Mo", "Mo", "Mo", "Mo", "Mo", "Mo", "Mo", "Mo", "Mo", "Mo", "Mo", "Mo", "Mo", "Mo", "Mo", "Mo", "Mo", "Mo", "Mo", "Mo", "Mo", "Mo", "Mo", "Mo", "Mo", "Mo", "Mo", "Mo", "Mo", "Mo", "Mo", "Mo", "Mo", "Mo", "Mo", "Mo", "Mo", "Mo", "Mo", "Mo", "Mo", "Mo", "Mo", "Mo", "Mo", "Mo", "Mo", "Mo", "B"], "cell": [[9.4533, 0.0, 0.0], [0.0, 9.964653, 0.0], [0.0, 0.0, 18.447028]], "positions": [[1.566717, 3.237333, 14.534205], [3.23961, 1.241515, 15.443574], [3.23822, 4.252572, 16.454952], [1.67765, 2.243669, 17.458779], [0.114616, 0.267024, 18.422612], [3.246038, 3.246585, 0.984142], [1.706397, 1.260712, 2.00844], [1.57784, 4.255172, 2.914446], [3.540388, 2.188969, 4.142825], [1.967494, 0.284666, 13.335855], [2.368989, 3.238412, 12.139878], [0.695421, 1.242674, 11.228297], [3.848983, 4.251333, 10.218727], [2.258195, 2.245872, 9.222216], [0.671102, 0.267024, 8.246759], [3.831085, 3.245957, 7.246059], [2.225246, 1.275839, 6.251436], [2.347841, 4.268495, 5.317191], [3.140989, 8.217772, 14.533137], [4.813222, 6.222518, 15.444736], [4.816833, 9.23472, 16.447923], [3.246862, 7.22445, 17.457014], [1.674957, 5.248129, 18.435086], [4.834508, 8.212441, 0.95801], [3.248087, 6.257255, 2.008747], [3.262217, 9.263367, 2.933077], [5.119509, 7.181872, 4.111171], [3.543022, 5.270417, 13.335451], [3.946161, 8.216204, 12.14104], [2.272541, 6.222695, 11.226661], [5.422184, 9.23472, 10.221447], [3.837076, 7.221181, 9.223989], [2.261017, 5.243471, 8.242347], [5.404509, 8.212441, 7.264332], [3.843409, 6.242277, 6.234914], [3.842299, 9.194325, 5.404313], [4.71468, 3.238274, 14.528074], [6.392438, 1.243242, 15.433768], [6.390033, 4.251333, 16.450643], [4.826662, 2.248329, 17.441842], [3.25547, 0.263283, 18.429408], [6.407931, 3.245957, 0.976283], [4.86084, 1.282348, 1.927675], [4.726507, 4.250935, 2.91188], [6.698629, 2.188969, 4.079518], [5.119509, 0.283007, 13.334685], [5.524338, 3.238274, 12.141297], [3.846578, 1.243242, 11.235602], [7.000797, 4.252572, 10.214418], [5.412356, 2.248329, 9.227529], [3.82177, 0.265171, 8.269539], [6.992978, 3.246585, 7.2382], [5.378176, 1.282348, 6.294667], [5.512511, 4.250935, 5.310463], [6.292857, 8.216204, 14.528331], [7.966475, 6.222695, 15.442709], [7.971522, 9.235021, 16.443257], [6.401943, 7.221181, 17.445382], [4.823518, 5.242992, 18.429767], [8.008215, 8.207366, 0.950912], [6.395608, 6.242277, 1.987427], [6.396719, 9.194325, 2.81803], [8.268103, 7.227196, 4.109624], [6.695996, 5.270417, 13.33392], [7.098029, 8.217772, 12.136234], [5.425795, 6.222518, 11.224634], [8.571629, 9.233334, 10.214353], [6.992157, 7.22445, 9.212357], [5.4155, 5.242992, 8.239604], [8.548304, 8.221746, 7.232388], [6.990929, 6.257255, 6.213595], [6.976802, 9.263367, 5.289266], [7.87003, 3.238412, 14.529493], [0.090296, 1.242674, 15.441073], [0.089318, 4.252673, 16.454871], [7.980823, 2.245872, 17.447155], [6.417248, 0.265171, 18.399832], [0.103716, 3.243756, 0.984798], [8.01377, 1.275839, 1.970906], [7.891178, 4.268495, 2.905152], [0.392859, 2.218519, 4.111171], [8.271523, 0.284666, 13.333516], [8.672302, 3.237333, 12.135166], [6.999406, 1.241515, 11.225796], [0.696399, 4.252673, 10.214499], [8.561369, 2.243669, 9.210592], [6.983548, 0.263283, 8.239963], [0.682, 3.243756, 7.237544], [8.53262, 1.260712, 6.213901], [8.661178, 4.255172, 5.307897], [-0.006626, 8.217595, 14.53366], [1.663711, 6.222256, 15.446641], [1.667387, 9.233334, 16.455017], [0.102848, 7.223005, 17.456695], [7.978001, 5.243471, 18.427024], [1.690712, 8.221746, 0.989954], [0.097797, 6.25008, 2.002953], [0.042319, 9.238506, 2.896475], [1.970915, 7.227196, 4.112719], [0.392859, 5.268137, 13.334685], [0.792344, 8.217595, 12.135711], [8.575305, 6.222256, 11.222729], [2.267495, 9.235021, 10.226113], [0.682871, 7.223005, 9.212676], [8.564062, 5.248129, 8.234285], [2.230801, 8.207366, 7.27143], [0.68792, 6.25008, 6.219389], [0.743399, 9.238506, 5.325868], [5.119509, 0.514903, 4.111171]]}, "relaxed_by_dft_angstrom": {"symbols": ["Mo", "Mo", "Mo", "Mo", "Mo", "Mo", "Mo", "Mo", "Mo", "Mo", "Mo", "Mo", "Mo", "Mo", "Mo", "Mo", "Mo", "Mo", "Mo", "Mo", "Mo", "Mo", "Mo", "Mo", "Mo", "Mo", "Mo", "Mo", "Mo", "Mo", "Mo", "Mo", "Mo", "Mo", "Mo", "Mo", "Mo", "Mo", "Mo", "Mo", "Mo", "Mo", "Mo", "Mo", "Mo", "Mo", "Mo", "Mo", "Mo", "Mo", "Mo", "Mo", "Mo", "Mo", "Mo", "Mo", "Mo", "Mo", "Mo", "Mo", "Mo", "Mo", "Mo", "Mo", "Mo", "Mo", "Mo", "Mo", "Mo", "Mo", "Mo", "Mo", "Mo", "Mo", "Mo", "Mo", "Mo", "Mo", "Mo", "Mo", "Mo", "Mo", "Mo", "Mo", "Mo", "Mo", "Mo", "Mo", "Mo", "Mo", "Mo", "Mo", "Mo", "Mo", "Mo", "Mo", "Mo", "Mo", "Mo", "Mo", "Mo", "Mo", "Mo", "Mo", "Mo", "Mo", "Mo", "Mo", "B"], "cell": [[9.4533, 0.0, 0.0], [0.0, 9.964653, 0.0], [0.0, 0.0, 18.447028]], "positions": [[1.568137, 3.239051, 14.534431], [3.243232, 1.241033, 15.440927], [3.238708, 4.250921, 16.454292], [1.679652, 2.243521, 17.456662], [0.118279, 0.264894, 18.415864], [3.246293, 3.250848, 0.987904], [1.710354, 1.265162, 2.002495], [1.582903, 4.254506, 2.921172], [3.543418, 2.176153, 4.155743], [1.967937, 0.287138, 13.335343], [2.368315, 3.239807, 12.14392], [0.691891, 1.244288, 11.229565], [3.848469, 4.249824, 10.220543], [2.258933, 2.244169, 9.225783], [0.667439, 0.264894, 8.253506], [3.830535, 3.244835, 7.242762], [2.22116, 1.271318, 6.261016], [2.344833, 4.265656, 5.321039], [3.142933, 8.216243, 14.530701], [4.817627, 6.221391, 15.446009], [4.817379, 9.235199, 16.442929], [3.251235, 7.221884, 17.455895], [1.677759, 5.246765, 18.43468], [4.837974, 8.215254, 0.956277], [3.253884, 6.262389, 2.013336], [3.286082, 9.281139, 2.931072], [5.119509, 7.192223, 4.111171], [3.542446, 5.274828, 13.334579], [3.947803, 8.214992, 12.1416], [2.266842, 6.221472, 11.228247], [5.421638, 9.235199, 10.226441], [3.832372, 7.216899, 9.222147], [2.256199, 5.245134, 8.244429], [5.401043, 8.215254, 7.266065], [3.842062, 6.238148, 6.232597], [3.817063, 9.19299, 5.414193], [4.713526, 3.23996, 14.526226], [6.396175, 1.243372, 15.429213], [6.390549, 4.249824, 16.448828], [4.82782, 2.24769, 17.438838], [3.257604, 0.267205, 18.424387], [6.408482, 3.244835, 0.979581], [4.872024, 1.284222, 1.923037], [4.735622, 4.247208, 2.907953], [6.6956, 2.176153, 4.066599], [5.119509, 0.28141, 13.334685], [5.525491, 3.23996, 12.143145], [3.842842, 1.243372, 11.240158], [7.00031, 4.250921, 10.215079], [5.411198, 2.24769, 9.230533], [3.818983, 0.261938, 8.27585], [6.992725, 3.250848, 7.234438], [5.366994, 1.284222, 6.299306], [5.503395, 4.247208, 5.31439], [6.291215, 8.214992, 14.527771], [7.972175, 6.221472, 15.441123], [7.972829, 9.233979, 16.436567], [6.406646, 7.216899, 17.447224], [4.82506, 5.243306, 18.428331], [8.009017, 8.203189, 0.944834], [6.396955, 6.238148, 1.989746], [6.421955, 9.19299, 2.808149], [8.265002, 7.236952, 4.110135], [6.696571, 5.274828, 13.334791], [7.096084, 8.216243, 12.138669], [5.42139, 6.221391, 11.223361], [8.571483, 9.233007, 10.221612], [6.987782, 7.221884, 9.213476], [5.413957, 5.243306, 8.241039], [8.547854, 8.221082, 7.236219], [6.985134, 6.262389, 6.209006], [6.952935, 9.281139, 5.29127], [7.870703, 3.239807, 14.52545], [0.093826, 1.244288, 15.439806], [0.090494, 4.25231, 16.453952], [7.980085, 2.244169, 17.443587], [6.420034, 0.261938, 18.39352], [0.104326, 3.24363, 0.987273], [8.017858, 1.271318, 1.961326], [7.894185, 4.265656, 2.901303], [0.392859, 2.206435, 4.111171], [8.27108, 0.287138, 13.334027], [8.670881, 3.239051, 12.134939], [6.995785, 1.241033, 11.228444], [0.695224, 4.25231, 10.215418], [8.559365, 2.243521, 9.212708], [6.981414, 0.267205, 8.244984], [0.681392, 3.24363, 7.23507], [8.528663, 1.265162, 6.219848], [8.656115, 4.254506, 5.301171], [-0.006982, 8.218663, 14.532734], [1.668037, 6.220961, 15.446442], [1.667535, 9.233007, 16.447758], [0.107595, 7.223659, 17.456068], [7.982819, 5.245134, 18.424942], [1.691164, 8.221082, 0.986123], [0.102763, 6.25094, 2.003716], [0.05125, 9.234669, 2.891974], [1.974015, 7.236952, 4.112207], [0.392859, 5.268857, 13.334685], [0.7927, 8.218663, 12.136636], [8.57098, 6.220961, 11.222929], [2.266189, 9.233979, 10.232804], [0.678123, 7.223659, 9.213303], [8.561258, 5.246765, 8.234691], [2.230001, 8.203189, 7.277509], [0.682955, 6.25094, 6.218627], [0.734468, 9.234669, 5.330368], [5.119509, 0.516182, 4.111171]]}}, {"cell": "clean Σ5(210) tilt boundary", "k_mesh": [4, 5, 2], "energy_eV": -417259.3642981963, "stress_GPa": [[2.1112, -0.0, -0.0], [-0.0, 2.8849, 0.6803], [-0.0, 0.6803, 0.0646]], "total_site_moment_bohr_magnetons": 0.0, "start_made_by": "relaxation in the learned potential PET-OMat", "start_angstrom": {"symbols": ["Mo", "Mo", "Mo", "Mo", "Mo", "Mo", "Mo", "Mo", "Mo", "Mo", "Mo", "Mo", "Mo", "Mo", "Mo", "Mo", "Mo", "Mo", "Mo", "Mo", "Mo", "Mo", "Mo", "Mo", "Mo", "Mo", "Mo", "Mo", "Mo", "Mo", "Mo", "Mo", "Mo", "Mo", "Mo", "Mo", "Mo", "Mo", "Mo", "Mo", "Mo", "Mo", "Mo", "Mo", "Mo", "Mo", "Mo", "Mo", "Mo", "Mo", "Mo", "Mo", "Mo", "Mo", "Mo", "Mo", "Mo", "Mo", "Mo", "Mo", "Mo", "Mo", "Mo", "Mo", "Mo", "Mo", "Mo", "Mo", "Mo", "Mo", "Mo", "Mo", "Mo", "Mo", "Mo", "Mo", "Mo", "Mo", "Mo", "Mo", "Mo", "Mo", "Mo", "Mo"], "cell": [[9.4533, 0.0, 0.0], [0.0, 7.046074, -0.0], [0.0, -3.053299, 20.233088]], "positions": [[2.997783, 3.640136, 15.778866], [1.420515, 1.489416, 16.31053], [2.972782, -0.55738, 17.06934], [1.408091, 4.330616, 17.81642], [2.986838, 2.212335, 18.487894], [1.411616, 0.116367, 19.184777], [2.984653, -1.9943, 19.892651], [1.409103, 5.977842, 0.371061], [2.987166, 3.867176, 1.078935], [1.411288, 1.771207, 1.775817], [2.983641, -0.347074, 2.447291], [1.397232, 4.540922, 3.194372], [2.996065, 2.494126, 3.953182], [1.422233, 0.343406, 4.484846], [1.345103, -1.209489, 15.034734], [1.476311, 3.193314, 13.77445], [9.368434, 0.974636, 13.608447], [1.586668, -1.137845, 12.573951], [9.403434, 3.758377, 11.776877], [1.529087, 1.619054, 11.233586], [9.423526, -0.430827, 10.546249], [1.545776, 4.414369, 9.717463], [9.406837, 2.364488, 9.030125], [1.525684, 0.225165, 8.486834], [0.011118, 5.121387, 7.689761], [1.490684, 3.008906, 6.655264], [9.354061, 0.790228, 6.489261], [2.920653, 5.193031, 5.228978], [6.148883, 3.640136, 15.778866], [4.571615, 1.489416, 16.31053], [6.123882, -0.55738, 17.06934], [4.559191, 4.330616, 17.81642], [6.137938, 2.212335, 18.487894], [4.562716, 0.116367, 19.184777], [6.135753, -1.9943, 19.892651], [4.560203, 5.977842, 0.371061], [6.138266, 3.867176, 1.078935], [4.562388, 1.771207, 1.775817], [6.134741, -0.347074, 2.447291], [4.548332, 4.540922, 3.194372], [6.147165, 2.494126, 3.953182], [4.573333, 0.343406, 4.484846], [4.496203, -1.209489, 15.034734], [4.627411, 3.193314, 13.77445], [3.066234, 0.974636, 13.608447], [4.737768, -1.137845, 12.573951], [3.101234, 3.758377, 11.776877], [4.680187, 1.619054, 11.233586], [3.121326, -0.430827, 10.546249], [4.696876, 4.414369, 9.717463], [3.104637, 2.364488, 9.030125], [4.676784, 0.225165, 8.486834], [3.162218, 5.121387, 7.689761], [4.641784, 3.008906, 6.655264], [3.051861, 0.790228, 6.489261], [6.071753, 5.193031, 5.228978], [9.299983, 3.640136, 15.778866], [7.722715, 1.489416, 16.31053], [9.274982, -0.55738, 17.06934], [7.710291, 4.330616, 17.81642], [9.289038, 2.212335, 18.487894], [7.713816, 0.116367, 19.184777], [9.286853, -1.9943, 19.892651], [7.711303, 5.977842, 0.371061], [9.289366, 3.867176, 1.078935], [7.713488, 1.771207, 1.775817], [9.285841, -0.347074, 2.447291], [7.699432, 4.540922, 3.194372], [9.298265, 2.494126, 3.953182], [7.724433, 0.343406, 4.484846], [7.647303, -1.209489, 15.034734], [7.778511, 3.193314, 13.77445], [6.217334, 0.974636, 13.608447], [7.888868, -1.137845, 12.573951], [6.252334, 3.758377, 11.776877], [7.831287, 1.619054, 11.233586], [6.272426, -0.430827, 10.546249], [7.847976, 4.414369, 9.717463], [6.255737, 2.364488, 9.030125], [7.827884, 0.225165, 8.486834], [6.313318, 5.121387, 7.689761], [7.792884, 3.008906, 6.655264], [6.202961, 0.790228, 6.489261], [9.222853, 5.193031, 5.228978]]}, "relaxed_by_dft_angstrom": {"symbols": ["Mo", "Mo", "Mo", "Mo", "Mo", "Mo", "Mo", "Mo", "Mo", "Mo", "Mo", "Mo", "Mo", "Mo", "Mo", "Mo", "Mo", "Mo", "Mo", "Mo", "Mo", "Mo", "Mo", "Mo", "Mo", "Mo", "Mo", "Mo", "Mo", "Mo", "Mo", "Mo", "Mo", "Mo", "Mo", "Mo", "Mo", "Mo", "Mo", "Mo", "Mo", "Mo", "Mo", "Mo", "Mo", "Mo", "Mo", "Mo", "Mo", "Mo", "Mo", "Mo", "Mo", "Mo", "Mo", "Mo", "Mo", "Mo", "Mo", "Mo", "Mo", "Mo", "Mo", "Mo", "Mo", "Mo", "Mo", "Mo", "Mo", "Mo", "Mo", "Mo", "Mo", "Mo", "Mo", "Mo", "Mo", "Mo", "Mo", "Mo", "Mo", "Mo", "Mo", "Mo"], "cell": [[9.4533, 0.0, 0.0], [0.0, 7.046074, 0.0], [0.0, -3.053299, 20.233088]], "positions": [[2.954539, 3.603822, 15.80185], [1.395892, 1.450351, 16.31299], [2.915157, -0.58458, 17.067866], [1.364966, 4.325785, 17.814678], [2.950247, 2.198098, 18.488725], [1.375812, 0.106427, 19.184645], [2.944017, -1.994581, 19.902513], [1.368467, 5.978123, 0.361198], [2.951362, 3.877115, 1.079066], [1.374697, 1.785444, 1.774987], [2.940516, -0.342243, 2.449033], [1.339607, 4.568123, 3.195846], [2.971442, 2.533191, 3.950722], [1.378989, 0.37972, 4.461862], [1.226199, -1.214053, 15.004457], [1.498674, 3.257589, 13.785637], [9.393061, 1.011698, 13.588055], [1.709827, -1.13447, 12.574357], [9.481789, 3.753177, 11.771745], [1.596245, 1.622353, 11.228971], [9.508416, -0.436899, 10.548384], [1.630666, 4.420441, 9.715327], [9.473995, 2.361189, 9.034741], [1.604039, 0.230365, 8.491966], [0.134277, 5.118012, 7.689355], [1.515311, 2.971844, 6.675657], [9.376424, 0.725953, 6.478075], [2.801749, 5.197595, 5.259254], [6.105639, 3.603822, 15.80185], [4.546992, 1.450351, 16.31299], [6.066257, -0.58458, 17.067866], [4.516066, 4.325785, 17.814678], [6.101347, 2.198098, 18.488725], [4.526912, 0.106427, 19.184645], [6.095117, -1.994581, 19.902513], [4.519567, 5.978123, 0.361198], [6.102462, 3.877115, 1.079066], [4.525797, 1.785444, 1.774987], [6.091616, -0.342243, 2.449033], [4.490707, 4.568123, 3.195846], [6.122542, 2.533191, 3.950722], [4.530089, 0.37972, 4.461862], [4.377299, -1.214053, 15.004457], [4.649774, 3.257589, 13.785637], [3.090861, 1.011698, 13.588055], [4.860927, -1.13447, 12.574357], [3.179589, 3.753177, 11.771745], [4.747345, 1.622353, 11.228971], [3.206216, -0.436899, 10.548384], [4.781766, 4.420441, 9.715327], [3.171795, 2.361189, 9.034741], [4.755139, 0.230365, 8.491966], [3.285377, 5.118012, 7.689355], [4.666411, 2.971844, 6.675657], [3.074224, 0.725953, 6.478075], [5.952849, 5.197595, 5.259254], [9.256739, 3.603822, 15.80185], [7.698092, 1.450351, 16.31299], [9.217357, -0.58458, 17.067866], [7.667166, 4.325785, 17.814678], [9.252447, 2.198098, 18.488725], [7.678012, 0.106427, 19.184645], [9.246217, -1.994581, 19.902513], [7.670667, 5.978123, 0.361198], [9.253562, 3.877115, 1.079066], [7.676897, 1.785444, 1.774987], [9.242716, -0.342243, 2.449033], [7.641807, 4.568123, 3.195846], [9.273642, 2.533191, 3.950722], [7.681189, 0.37972, 4.461862], [7.528399, -1.214053, 15.004457], [7.800874, 3.257589, 13.785637], [6.241961, 1.011698, 13.588055], [8.012027, -1.13447, 12.574357], [6.330689, 3.753177, 11.771745], [7.898445, 1.622353, 11.228971], [6.357316, -0.436899, 10.548384], [7.932866, 4.420441, 9.715327], [6.322895, 2.361189, 9.034741], [7.906239, 0.230365, 8.491966], [6.436477, 5.118012, 7.689355], [7.817511, 2.971844, 6.675657], [6.225324, 0.725953, 6.478075], [9.103949, 5.197595, 5.259254]]}}, {"cell": "Σ5(210) tilt boundary with one B", "site": "interstitial, 8 neighbours at 2.28–2.33 Å and the next at 3.11", "energy_from_the_grain_eV": -3.91, "k_mesh": [4, 5, 2], "energy_eV": -417418.06985499134, "stress_GPa": [[1.4609, -0.0039, -0.6874], [-0.0039, 2.086, 0.2894], [-0.6874, 0.2894, -1.7155]], "total_site_moment_bohr_magnetons": 0.0, "start_made_by": "relaxation in the learned potential PET-OMat", "start_angstrom": {"symbols": ["Mo", "Mo", "Mo", "Mo", "Mo", "Mo", "Mo", "Mo", "Mo", "Mo", "Mo", "Mo", "Mo", "Mo", "Mo", "Mo", "Mo", "Mo", "Mo", "Mo", "Mo", "Mo", "Mo", "Mo", "Mo", "Mo", "Mo", "Mo", "Mo", "Mo", "Mo", "Mo", "Mo", "Mo", "Mo", "Mo", "Mo", "Mo", "Mo", "Mo", "Mo", "Mo", "Mo", "Mo", "Mo", "Mo", "Mo", "Mo", "Mo", "Mo", "Mo", "Mo", "Mo", "Mo", "Mo", "Mo", "Mo", "Mo", "Mo", "Mo", "Mo", "Mo", "Mo", "Mo", "Mo", "Mo", "Mo", "Mo", "Mo", "Mo", "Mo", "Mo", "Mo", "Mo", "Mo", "Mo", "Mo", "Mo", "Mo", "Mo", "Mo", "Mo", "Mo", "Mo", "B"], "cell": [[9.4533, 0.0, 0.0], [0.0, 7.046074, 0.0], [0.0, -3.053299, 20.233088]], "positions": [[2.987605, 3.639256, 15.85236], [1.422869, 1.49077, 16.354433], [2.973224, -0.542916, 17.10144], [1.406053, 4.364714, 17.839733], [2.994284, 2.238477, 18.521893], [1.418081, 0.144229, 19.210617], [2.990225, -1.957936, 19.922038], [1.413778, 6.013016, 0.38166], [2.995075, 3.908911, 1.097904], [1.418686, 1.815967, 1.789637], [2.987732, -0.311836, 2.458694], [1.397234, 4.593249, 3.205825], [3.006281, 2.558176, 3.960888], [1.411167, 0.406189, 4.466211], [1.32793, -1.193456, 15.051607], [1.48655, 3.198364, 13.78627], [9.365887, 0.972131, 13.518498], [1.586996, -1.148733, 12.505928], [9.409895, 3.753475, 11.77528], [1.52214, 1.612752, 11.222358], [9.41068, -0.429904, 10.522841], [1.532191, 4.423241, 9.694616], [9.399274, 2.372049, 9.025899], [1.528612, 0.241875, 8.471936], [-0.000138, 5.129531, 7.684255], [1.478457, 2.994133, 6.659201], [9.353719, 0.749539, 6.474658], [2.911881, 5.228727, 5.249876], [6.13615, 3.642313, 15.799601], [4.589694, 1.49077, 16.354433], [6.135374, -0.546122, 17.105821], [4.569412, 4.364714, 17.839733], [6.146728, 2.239509, 18.506586], [4.57207, 0.144229, 19.210617], [6.142443, -1.959885, 19.920316], [4.566673, 6.013016, 0.38166], [6.145323, 3.909454, 1.093175], [4.569883, 1.815967, 1.789637], [6.138944, -0.31148, 2.458031], [4.549215, 4.593249, 3.205825], [6.158057, 2.559369, 3.95861], [4.564044, 0.406189, 4.466211], [4.495833, -1.193456, 15.051607], [4.619951, 3.198364, 13.78627], [3.055547, 0.918613, 14.052057], [4.721156, -1.148733, 12.505928], [3.109239, 3.734297, 11.705413], [4.67389, 1.612752, 11.222358], [3.115772, -0.427017, 10.505143], [4.699354, 4.423241, 9.694616], [3.098015, 2.369537, 9.007907], [4.689867, 0.241875, 8.471936], [3.154076, 5.133634, 7.683837], [4.632638, 2.994133, 6.659201], [3.05325, 0.741427, 6.469693], [6.063553, 5.232037, 5.249356], [9.292361, 3.642313, 15.799601], [7.732931, 1.4925, 16.340152], [9.264375, -0.546122, 17.105821], [7.714382, 4.358127, 17.83285], [9.295141, 2.239509, 18.506586], [7.721725, 0.140901, 19.206218], [9.291308, -1.959885, 19.920316], [7.716875, 6.009916, 0.374646], [9.298128, 3.909454, 1.093175], [7.720934, 1.815081, 1.786737], [9.28982, -0.31148, 2.458031], [7.699874, 4.593741, 3.204079], [9.307806, 2.559369, 3.95861], [7.714255, 0.407208, 4.465223], [7.638531, -1.194721, 15.032478], [7.7799, 3.245083, 13.787188], [6.198508, 0.972131, 13.518498], [7.880726, -1.144081, 12.572539], [6.261884, 3.753475, 11.77528], [7.824665, 1.623927, 11.217538], [6.274164, -0.429904, 10.522841], [7.842422, 4.425312, 9.716425], [6.250057, 2.372049, 9.025899], [7.835889, 0.240091, 8.481026], [6.308291, 5.129531, 7.684255], [7.782197, 2.997418, 6.666548], [6.206082, 0.749539, 6.474658], [9.213509, 5.232037, 5.249356], [3.030872, -2.247111, 13.788259]]}, "relaxed_by_dft_angstrom": {"symbols": ["Mo", "Mo", "Mo", "Mo", "Mo", "Mo", "Mo", "Mo", "Mo", "Mo", "Mo", "Mo", "Mo", "Mo", "Mo", "Mo", "Mo", "Mo", "Mo", "Mo", "Mo", "Mo", "Mo", "Mo", "Mo", "Mo", "Mo", "Mo", "Mo", "Mo", "Mo", "Mo", "Mo", "Mo", "Mo", "Mo", "Mo", "Mo", "Mo", "Mo", "Mo", "Mo", "Mo", "Mo", "Mo", "Mo", "Mo", "Mo", "Mo", "Mo", "Mo", "Mo", "Mo", "Mo", "Mo", "Mo", "Mo", "Mo", "Mo", "Mo", "Mo", "Mo", "Mo", "Mo", "Mo", "Mo", "Mo", "Mo", "Mo", "Mo", "Mo", "Mo", "Mo", "Mo", "Mo", "Mo", "Mo", "Mo", "Mo", "Mo", "Mo", "Mo", "Mo", "Mo", "B"], "cell": [[9.4533, 0.0, 0.0], [0.0, 7.046074, 0.0], [0.0, -3.053299, 20.233088]], "positions": [[3.013849, 3.684013, 15.834598], [1.420914, 1.538205, 16.360657], [2.991051, -0.517733, 17.111469], [1.408691, 4.384436, 17.842734], [2.985435, 2.267607, 18.523914], [1.402581, 0.168336, 19.212184], [2.977339, -1.937449, 19.924859], [1.396267, 6.033595, 0.387612], [2.976821, 3.929824, 1.096758], [1.395208, 1.836268, 1.793063], [2.958346, -0.295237, 2.456921], [1.355899, 4.611138, 3.206822], [2.978409, 2.569951, 3.962762], [1.388181, 0.41795, 4.464333], [1.418404, -1.206401, 15.075819], [1.484756, 3.133151, 13.775425], [9.411999, 0.91056, 13.471617], [1.54399, -1.181143, 12.456696], [9.414781, 3.735737, 11.768198], [1.529157, 1.599766, 11.209696], [9.418016, -0.455076, 10.495412], [1.556429, 4.395857, 9.677779], [9.415795, 2.353187, 9.016055], [1.551002, 0.218155, 8.460483], [0.071292, 5.10291, 7.670128], [1.488398, 2.971697, 6.641486], [9.355506, 0.731339, 6.470373], [2.82353, 5.231725, 5.25407], [6.15769, 3.670602, 15.79564], [4.589474, 1.541788, 16.37234], [6.153055, -0.511115, 17.126036], [4.574907, 4.382972, 17.854696], [6.140597, 2.269762, 18.518657], [4.561325, 0.168272, 19.217358], [6.131676, -1.937366, 19.927882], [4.550758, 6.032624, 0.391865], [6.129109, 3.927657, 1.101319], [4.548392, 1.837916, 1.795112], [6.110848, -0.294779, 2.457425], [4.506078, 4.611604, 3.21007], [6.131881, 2.572908, 3.964364], [4.537943, 0.423118, 4.464281], [4.591402, -1.191993, 15.122802], [4.639102, 3.129221, 13.782624], [3.059391, 0.84406, 14.152081], [4.683142, -1.194222, 12.49958], [3.105007, 3.716196, 11.717456], [4.700361, 1.590118, 11.222837], [3.130796, -0.445972, 10.503374], [4.730078, 4.40012, 9.690011], [3.120111, 2.348269, 9.004857], [4.713448, 0.217438, 8.468187], [3.22215, 5.115242, 7.685494], [4.635349, 2.98622, 6.66291], [3.057535, 0.737615, 6.465468], [5.978776, 5.234747, 5.253581], [9.316184, 3.68022, 15.781219], [7.735677, 1.533652, 16.351954], [9.291684, -0.512377, 17.088676], [7.721958, 4.380251, 17.832429], [9.289554, 2.269321, 18.506507], [7.711716, 0.161902, 19.210408], [9.280824, -1.936416, 19.918946], [7.701214, 6.03433, 0.379884], [9.281545, 3.927643, 1.096688], [7.699982, 1.836936, 1.793032], [9.260717, -0.295163, 2.456286], [7.656705, 4.61477, 3.19945], [9.283054, 2.571179, 3.96512], [7.688629, 0.422406, 4.462959], [7.650578, -1.181666, 15.049293], [7.787225, 3.201862, 13.773138], [6.189549, 0.90782, 13.478137], [7.889235, -1.163551, 12.570915], [6.254403, 3.746256, 11.777852], [7.837904, 1.598696, 11.213056], [6.288689, -0.455692, 10.509636], [7.866152, 4.400709, 9.710195], [6.270407, 2.356171, 9.025591], [7.857935, 0.212456, 8.472466], [6.375557, 5.103041, 7.675079], [7.788161, 2.977169, 6.6667], [6.206467, 0.741199, 6.474896], [9.123808, 5.228944, 5.251996], [3.062194, -2.246062, 13.784226]]}}, {"cell": "Σ5(210) tilt boundary with one B", "site": "interstitial, 8 neighbours at 2.27–2.34 Å and the next at 3.17", "energy_from_the_grain_eV": -3.729, "k_mesh": [4, 5, 2], "energy_eV": -417417.9099530051, "stress_GPa": [[1.3487, 0.0115, 0.5916], [0.0115, 2.2249, 0.3455], [0.5916, 0.3455, -1.1752]], "total_site_moment_bohr_magnetons": 0.0, "start_made_by": "relaxation in the learned potential PET-OMat", "start_angstrom": {"symbols": ["Mo", "Mo", "Mo", "Mo", "Mo", "Mo", "Mo", "Mo", "Mo", "Mo", "Mo", "Mo", "Mo", "Mo", "Mo", "Mo", "Mo", "Mo", "Mo", "Mo", "Mo", "Mo", "Mo", "Mo", "Mo", "Mo", "Mo", "Mo", "Mo", "Mo", "Mo", "Mo", "Mo", "Mo", "Mo", "Mo", "Mo", "Mo", "Mo", "Mo", "Mo", "Mo", "Mo", "Mo", "Mo", "Mo", "Mo", "Mo", "Mo", "Mo", "Mo", "Mo", "Mo", "Mo", "Mo", "Mo", "Mo", "Mo", "Mo", "Mo", "Mo", "Mo", "Mo", "Mo", "Mo", "Mo", "Mo", "Mo", "Mo", "Mo", "Mo", "Mo", "Mo", "Mo", "Mo", "Mo", "Mo", "Mo", "Mo", "Mo", "Mo", "Mo", "Mo", "Mo", "B"], "cell": [[9.4533, 0.0, 0.0], [0.0, 7.046074, 0.0], [0.0, -3.053299, 20.233088]], "positions": [[2.989149, 3.595697, 15.811831], [1.432718, 1.442736, 16.315743], [2.974768, -0.593045, 17.074771], [1.414094, 4.315295, 17.818707], [2.995828, 2.186666, 18.489981], [1.420641, 0.094988, 19.184203], [2.991769, -2.006374, 19.901491], [1.417271, 5.965794, 0.357396], [2.996619, 3.864699, 1.075335], [1.420433, 1.767115, 1.770867], [2.989276, -0.351131, 2.446884], [1.408572, 4.549797, 3.176047], [3.007825, 2.51862, 3.942248], [1.412207, 0.368476, 4.471752], [1.339978, -1.221836, 15.019882], [1.480147, 3.263191, 13.798853], [9.360536, 1.01546, 13.612179], [1.582145, -1.12563, 12.586497], [9.416339, 3.761786, 11.798865], [1.523972, 1.629988, 11.244812], [9.425894, -0.425985, 10.572125], [1.551169, 4.429636, 9.746995], [9.406552, 2.382881, 9.060175], [1.537185, 0.24471, 8.498677], [-0.000595, 5.143194, 7.749771], [1.484619, 3.02018, 6.705753], [9.352, 0.791777, 6.487093], [2.913425, 5.210138, 5.242278], [6.139429, 3.59714, 15.810405], [4.582931, 1.442736, 16.315743], [6.12535, -0.592518, 17.07251], [4.564457, 4.315295, 17.818707], [6.146509, 2.186952, 18.486375], [4.572596, 0.094988, 19.184203], [6.14253, -2.00677, 19.897703], [4.566266, 5.965794, 0.357396], [6.146074, 3.863242, 1.066999], [4.571222, 1.767115, 1.770867], [6.134716, -0.35534, 2.437047], [4.540963, 4.549797, 3.176047], [6.155125, 2.526483, 3.935943], [4.56609, 0.368476, 4.471752], [4.486871, -1.221836, 15.019882], [4.62944, 3.263191, 13.798853], [3.057091, 1.013889, 13.599456], [4.729095, -1.12563, 12.586497], [3.110783, 3.761856, 11.790599], [4.675145, 1.629988, 11.244812], [3.117316, -0.424183, 10.559808], [4.683462, 4.429636, 9.746995], [3.099559, 2.37284, 9.052272], [4.68438, 0.24471, 8.498677], [3.15562, 5.139066, 7.70015], [4.629562, 3.02018, 6.705753], [3.054794, 0.750865, 6.483325], [6.061205, 5.195676, 5.212425], [9.292168, 3.59714, 15.810405], [7.734475, 1.443659, 16.313222], [9.277485, -0.592518, 17.07251], [7.715926, 4.315498, 17.817604], [9.298446, 2.186952, 18.486375], [7.723269, 0.097062, 19.177872], [9.294307, -2.00677, 19.897703], [7.718419, 5.964987, 0.354962], [9.300463, 3.863242, 1.066999], [7.722478, 1.772022, 1.756034], [9.297135, -0.35534, 2.437047], [7.701418, 4.551778, 3.17108], [9.313824, 2.526483, 3.935943], [7.715799, 0.382109, 4.418214], [7.640075, -1.220476, 15.019212], [7.781444, 3.26904, 13.802809], [6.206945, 1.01546, 13.612179], [7.88227, -1.127847, 12.5864], [6.258526, 3.761786, 11.798865], [7.826209, 1.631745, 11.26177], [6.262037, -0.425985, 10.572125], [7.843966, 4.427972, 9.755823], [6.245865, 2.382881, 9.060175], [7.837433, 0.263742, 8.55534], [6.311835, 5.143194, 7.749771], [7.783741, 3.022164, 6.655348], [6.210887, 0.791777, 6.487093], [9.218944, 5.195676, 5.212425], [7.759066, -0.802047, 6.469115]]}, "relaxed_by_dft_angstrom": {"symbols": ["Mo", "Mo", "Mo", "Mo", "Mo", "Mo", "Mo", "Mo", "Mo", "Mo", "Mo", "Mo", "Mo", "Mo", "Mo", "Mo", "Mo", "Mo", "Mo", "Mo", "Mo", "Mo", "Mo", "Mo", "Mo", "Mo", "Mo", "Mo", "Mo", "Mo", "Mo", "Mo", "Mo", "Mo", "Mo", "Mo", "Mo", "Mo", "Mo", "Mo", "Mo", "Mo", "Mo", "Mo", "Mo", "Mo", "Mo", "Mo", "Mo", "Mo", "Mo", "Mo", "Mo", "Mo", "Mo", "Mo", "Mo", "Mo", "Mo", "Mo", "Mo", "Mo", "Mo", "Mo", "Mo", "Mo", "Mo", "Mo", "Mo", "Mo", "Mo", "Mo", "Mo", "Mo", "Mo", "Mo", "Mo", "Mo", "Mo", "Mo", "Mo", "Mo", "Mo", "Mo", "B"], "cell": [[9.4533, 0.0, 0.0], [0.0, 7.046074, 0.0], [0.0, -3.053299, 20.233088]], "positions": [[2.959652, 3.587182, 15.812634], [1.399877, 1.433938, 16.312147], [2.923577, -0.605067, 17.070816], [1.3769, 4.304161, 17.816648], [2.966421, 2.171876, 18.486763], [1.394687, 0.080816, 19.177884], [2.966003, -2.022099, 19.898144], [1.396527, 5.94896, 0.347671], [2.977389, 3.848973, 1.076037], [1.40261, 1.743, 1.760049], [2.984223, -0.366647, 2.450837], [1.413717, 4.523268, 3.149088], [3.000475, 2.49807, 3.944835], [1.419482, 0.348203, 4.46976], [1.239021, -1.228368, 15.011523], [1.489322, 3.257938, 13.797234], [9.371422, 1.016424, 13.619166], [1.669503, -1.10997, 12.588753], [9.456706, 3.779166, 11.799053], [1.561237, 1.639567, 11.242932], [9.473377, -0.406206, 10.570425], [1.580306, 4.45022, 9.743003], [9.443651, 2.400898, 9.057818], [1.549524, 0.254998, 8.488226], [-0.016083, 5.175356, 7.731276], [1.498195, 3.064816, 6.727903], [9.368203, 0.854381, 6.484718], [2.87522, 5.202935, 5.235943], [6.109794, 3.589795, 15.81059], [4.551457, 1.43601, 16.312798], [6.075174, -0.604024, 17.069695], [4.527626, 4.304029, 17.820489], [6.114113, 2.173208, 18.483761], [4.546826, 0.080053, 19.18491], [6.116437, -2.023164, 19.894236], [4.544428, 5.948111, 0.359879], [6.120613, 3.844389, 1.066894], [4.555417, 1.742029, 1.776578], [6.123405, -0.374109, 2.438337], [4.54719, 4.522955, 3.199349], [6.139465, 2.489568, 3.928234], [4.580414, 0.332653, 4.491143], [4.387622, -1.222127, 15.017807], [4.63344, 3.271497, 13.802086], [3.069016, 1.02469, 13.594746], [4.817305, -1.107355, 12.597549], [3.146019, 3.780306, 11.789513], [4.70929, 1.644106, 11.255334], [3.158723, -0.403568, 10.560031], [4.712442, 4.450562, 9.762002], [3.130034, 2.391714, 9.051053], [4.705571, 0.274086, 8.50129], [3.202658, 5.151374, 7.702461], [4.666736, 3.065297, 6.686219], [3.066748, 0.789914, 6.485924], [6.137126, 5.214745, 5.203455], [9.262076, 3.587769, 15.808712], [7.701248, 1.436235, 16.308718], [9.225618, -0.603696, 17.062247], [7.67816, 4.303358, 17.816416], [9.267536, 2.172254, 18.480311], [7.695011, 0.081026, 19.175847], [9.266395, -2.021268, 19.887652], [7.694804, 5.946181, 0.353001], [9.279713, 3.844982, 1.058883], [7.70196, 1.747189, 1.752081], [9.290738, -0.371816, 2.422776], [7.699714, 4.520268, 3.167108], [9.306236, 2.486583, 3.916063], [7.733441, 0.342754, 4.432785], [7.533246, -1.227666, 15.01325], [7.791834, 3.262175, 13.803356], [6.220229, 1.028028, 13.641028], [7.974727, -1.112737, 12.587997], [6.294321, 3.779612, 11.807474], [7.867396, 1.645654, 11.264703], [6.304237, -0.401197, 10.589656], [7.879529, 4.449506, 9.764344], [6.27814, 2.397611, 9.074157], [7.849536, 0.27571, 8.541334], [6.299556, 5.168503, 7.801712], [7.805714, 3.080639, 6.733258], [6.223099, 0.859087, 6.493302], [9.294739, 5.180714, 5.135014], [7.792788, -0.803141, 6.465999]]}}], "run_times": ["r²SCAN equation of state in the DFT code (1 atoms): 13 s on 16 vCPUs (Intel Xeon).", "vibrations with the learned potential PET-OMat (128 atoms): 84 s on 16 vCPUs (AMD EPYC).", "search for sites, and vibrations, with the learned potential PET-OMat, 4 runs (84 to 128 atoms): 160 to 271 s each on 16 vCPUs (AMD EPYC, Intel Xeon).", "r²SCAN relaxation, 6 runs (84 to 128 atoms): 46 to 3,046 s each on 16 vCPUs (AMD EPYC, Intel Xeon).", "r²SCAN relaxation, 5 runs (96 to 129 atoms): 144 to 656 s each on 60 vCPUs (AMD EPYC).", "search for the boundary's structure with the learned potential PET-OMat, 3 runs (84 to 108 atoms): 34 to 50 s each on 16 vCPUs (AMD EPYC)."]}